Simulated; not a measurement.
{"material": "Mg in Ti at 900 K", "family": "solutes at the grain boundaries of liners, plugs and other chip metals", "design": {"metal": "Ti", "solute": "Mg", "kelvin": 900}, "subject": "A solute's segregation to high-angle grain boundaries of a metal", "method": "The DFT code: r²SCAN with PAW at 420 eV and Gaussian smearing of 0.2 eV, extrapolated to none, with spin where the host is Co, and a starting spin on solutes that may keep one. One solute lies in a crystal of 96 to 128 atoms, or at one of three high-angle boundaries in a periodic bicrystal of 80 to 112. The learned potential PET-OMat (or PET-MAD, for Ti, and for O and F in Co, Mo and W) picks up to four sites at each, and DFT relaxes them. The boundaries' widths, the harmonic vibrations and the thermal expansion come from such a potential. White and Coghlan's isotherm combines the sites. Each energy is corrected, from DFT's stress, for the strain that the cell would release if the grain could swell or the boundary widen. The boundary's stiffness is the potential's.", "check_against_measurements": {"summary": "No usable free energy of one solute was found measured in any of these metals, so the checks are on others. On fourteen pairs in Cu, Ni, Al, Pt and Nb, the change between two solutes was 0.28 eV off, against 0.46 for predicting no change, and on ten in Fe it was 0.55 against 0.35, mostly since P and S were 1.1 and 0.7 eV too strong, with nearly every large change in the right direction. The measured values were about 0.6 of ours, so the error grows with the strength. Four pairs in hcp metals were checked, which is too few for a verdict. Ca and Y in Mg (−0.37 and −0.25 eV) were near the −0.32 and −0.27 that we derived from single boundaries' profiles (Mouhib 2024, whose own value from the peak is about −0.16, and Robson 2016). Co and Cr in Zr were too strong by 1.2 and 0.5 eV, against tracer diffusion's −0.07 and 0 (Corvalán Moya 2007), and the cause is unchecked. In an as-grown Ru film, which needn't be at equilibrium, one impurity that segregates in our calculation wasn't enriched at the boundaries (Wang and co-workers). Nothing checks the deepest site or the added volume, and the clean boundaries' energies, which the reports print, failed a check against hot metals, by threefold in W and Mo.", "properties": {"free energy of segregation to the boundaries": {"bar": "unchecked", "least_change_taken_as_resolved": "0.7 eV"}}, "failed": {"a clean boundary's energy": "an error in a change of 0.60 in the logarithm, against a bar of 0.30 and 0.50 for predicting no change"}}, "limits": "Three ordered boundaries stand for a polycrystal's. The sites fill independently, so solutes neither attract nor repel one another, beyond their own images 5 to 10 Å away. Whether the solute would dissolve or precipitate isn't tested. A site is set aside if the boundary rebuilds around it and stays so without the solute. In the small cell one grain can slide about 1 Å towards a solute. Such sites are kept, and their number is rough. A solute with no preference comes out near −0.05 eV, since the sites that are counted can make several monolayers. The boundaries in Ti, hcp Co and Au include twins or other boundaries of low energy, since some that are more general rebuild in the potential. r²SCAN in the DFT code gives hcp Co a fault of −75 mJ/m², against a measured 27 (Korner 1983), and magnetises Pd, which is held nonmagnetic here. The causes are unchecked. A solute with spin starts from one state in each cell, and no lower one is sought. In test cells of non-magnetic metals, of which only Cu's had a grain boundary, other starts lowered none by more than 0.13 eV, except Co in Au (0.7 eV). At the twist boundaries of Ti and hcp Co, the k-mesh lacks some of the cell's symmetry along its long axis, which the DFT code may warn of. The effect wasn't measured.", "values": [{"property": "volume that one dissolved atom adds", "value": 2.692, "unit": "Å³"}, {"property": "free energy of segregation to the boundaries", "value": -0.18, "unit": "eV"}, {"property": "segregation energy at the deepest site that was calculated", "value": -0.107, "unit": "eV"}], "free_energy_of_segregation_eV_by_kelvin": {"400": -0.116, "500": -0.127, "600": -0.139, "700": -0.152, "800": -0.166, "900": -0.18}, "report": "Ti is hcp here, with a = 2.935 Å, c = 4.637 Å and a bulk modulus of 118 GPa.\nIn the grain, Mg (in place of one Ti, 12 neighbours at 2.91–2.95 Å and the next at 4.12) changes the volume by +2.69 Å³, or +16% of one Ti atom's. The learned potential PET-MAD relaxed that cell, and r²SCAN relaxed it further.\nThe energy to move one Mg from the grain to each site, without vibrations, so that a negative one attracts it. The learned potential PET-MAD picked and first relaxed these sites, and r²SCAN in the DFT code relaxed them further wherever its forces asked for that. A site's number names a place in that clean boundary, and is the same for every solute in this metal. Its count can take in other sites that are nearly alike.\n  Σ13(31-40) tilt, clean 0.84 J/m² at 0 K:\n    +0.00 eV, counted as 4.1 sites/nm² (in place of one Ti, 0.1 Å from site 14, 12 neighbours at 2.72–3.13 Å and the next at 3.93)\n    +0.03 eV, counted as 2.0 sites/nm² (in place of one Ti, 0.1 Å from site 10, 12 neighbours at 2.78–3.19 Å and the next at 4.00)\n    +0.03 eV, counted as 4.1 sites/nm² (in place of one Ti, 0.1 Å from site 17, 12 neighbours at 2.76–3.12 Å and the next at 3.97)\n  (10-11) twin, clean 0.12 J/m² at 0 K:\n    -0.08 eV, counted as 32.2 sites/nm² (in place of one Ti, 0.0 Å from site 6, with like sites only 2.94 Å apart, 12 neighbours at 2.83–3.01 Å and the next at 4.06)\n    -0.04 eV, counted as 6.4 sites/nm² (in place of one Ti, 0.0 Å from site 1, with like sites only 2.94 Å apart, 13 neighbours at 2.85–3.14 Å and the next at 4.06)\n    +0.03 eV, counted as 12.9 sites/nm² (in place of one Ti, 0.0 Å from site 8, with like sites only 2.88 Å apart, 12 neighbours at 2.87–2.98 Å and the next at 4.10)\n  Σ7(0001) twist, clean 0.39 J/m² at 0 K:\n    -0.11 eV, counted as 23.0 sites/nm² (in place of one Ti, 0.1 Å from site 3, with like sites only 2.95 Å apart, 12 neighbours at 2.78–3.22 Å and the next at 3.86)\n    -0.05 eV, counted as 7.7 sites/nm² (in place of one Ti, 0.0 Å from site 7, with like sites only 2.86 Å apart, 12 neighbours at 2.92–2.97 Å and the next at 4.08)\n    +0.05 eV, counted as 26.8 sites/nm² (in place of one Ti, 0.0 Å from site 6, with like sites only 2.92 Å apart, 12 neighbours at 2.86–3.00 Å and the next at 4.09)\nTo the three boundaries together, at 900 K and a quarter of a monolayer, the free energy of segregation is -0.18 eV. It would be -0.15 without the vibrations and thermal expansion, which are the learned potential's, on the structures that it relaxed.", "cells": [{"cell": "clean grain", "k_mesh": [5, 5, 4], "energy_eV": -240419.26746947475, "stress_GPa": [[-0.0823, -0.0, 0.0], [-0.0, -0.0823, 0.0], [0.0, 0.0, -0.0944]], "total_site_moment_bohr_magnetons": 0.0, "start_made_by": "the ideal lattice", "start_angstrom": {"symbols": ["Ti", "Ti", "Ti", "Ti", "Ti", "Ti", "Ti", "Ti", "Ti", "Ti", "Ti", "Ti", "Ti", "Ti", "Ti", "Ti", "Ti", "Ti", "Ti", "Ti", "Ti", "Ti", "Ti", "Ti", "Ti", "Ti", "Ti", "Ti", "Ti", "Ti", "Ti", "Ti", "Ti", "Ti", "Ti", "Ti", "Ti", "Ti", "Ti", "Ti", "Ti", "Ti", "Ti", "Ti", "Ti", "Ti", "Ti", "Ti", "Ti", "Ti", "Ti", "Ti", "Ti", "Ti", "Ti", "Ti", "Ti", "Ti", "Ti", "Ti", "Ti", "Ti", "Ti", "Ti", "Ti", "Ti", "Ti", "Ti", "Ti", "Ti", "Ti", "Ti", "Ti", "Ti", "Ti", "Ti", "Ti", "Ti", "Ti", "Ti", "Ti", "Ti", "Ti", "Ti", "Ti", "Ti", "Ti", "Ti", "Ti", "Ti", "Ti", "Ti", "Ti", "Ti", "Ti", "Ti"], "cell": [[11.7404, 0.0, 0.0], [-5.8702, 10.167485, 0.0], [0.0, 0.0, 13.9107]], "positions": [[0.0, 0.0, 0.0], [0.0, 1.694581, 2.31845], [0.0, 0.0, 4.6369], [0.0, 1.694581, 6.95535], [0.0, 0.0, 9.2738], [0.0, 1.694581, 11.59225], [-1.46755, 2.541871, 0.0], [-1.46755, 4.236452, 2.31845], [-1.46755, 2.541871, 4.6369], [-1.46755, 4.236452, 6.95535], [-1.46755, 2.541871, 9.2738], [-1.46755, 4.236452, 11.59225], [-2.9351, 5.083742, 0.0], [-2.9351, 6.778323, 2.31845], [-2.9351, 5.083742, 4.6369], [-2.9351, 6.778323, 6.95535], [-2.9351, 5.083742, 9.2738], [-2.9351, 6.778323, 11.59225], [-4.40265, 7.625613, 0.0], [-4.40265, 9.320194, 2.31845], [-4.40265, 7.625613, 4.6369], [-4.40265, 9.320194, 6.95535], [-4.40265, 7.625613, 9.2738], [-4.40265, 9.320194, 11.59225], [2.9351, 0.0, 0.0], [2.9351, 1.694581, 2.31845], [2.9351, 0.0, 4.6369], [2.9351, 1.694581, 6.95535], [2.9351, 0.0, 9.2738], [2.9351, 1.694581, 11.59225], [1.46755, 2.541871, 0.0], [1.46755, 4.236452, 2.31845], [1.46755, 2.541871, 4.6369], [1.46755, 4.236452, 6.95535], [1.46755, 2.541871, 9.2738], [1.46755, 4.236452, 11.59225], [0.0, 5.083742, 0.0], [0.0, 6.778323, 2.31845], [0.0, 5.083742, 4.6369], [0.0, 6.778323, 6.95535], [0.0, 5.083742, 9.2738], [0.0, 6.778323, 11.59225], [-1.46755, 7.625613, 0.0], [-1.46755, 9.320194, 2.31845], [-1.46755, 7.625613, 4.6369], [-1.46755, 9.320194, 6.95535], [-1.46755, 7.625613, 9.2738], [-1.46755, 9.320194, 11.59225], [5.8702, 0.0, 0.0], [5.8702, 1.694581, 2.31845], [5.8702, 0.0, 4.6369], [5.8702, 1.694581, 6.95535], [5.8702, 0.0, 9.2738], [5.8702, 1.694581, 11.59225], [4.40265, 2.541871, 0.0], [4.40265, 4.236452, 2.31845], [4.40265, 2.541871, 4.6369], [4.40265, 4.236452, 6.95535], [4.40265, 2.541871, 9.2738], [4.40265, 4.236452, 11.59225], [2.9351, 5.083742, 0.0], [2.9351, 6.778323, 2.31845], [2.9351, 5.083742, 4.6369], [2.9351, 6.778323, 6.95535], [2.9351, 5.083742, 9.2738], [2.9351, 6.778323, 11.59225], [1.46755, 7.625613, 0.0], [1.46755, 9.320194, 2.31845], [1.46755, 7.625613, 4.6369], [1.46755, 9.320194, 6.95535], [1.46755, 7.625613, 9.2738], [1.46755, 9.320194, 11.59225], [8.8053, 0.0, 0.0], [8.8053, 1.694581, 2.31845], [8.8053, 0.0, 4.6369], [8.8053, 1.694581, 6.95535], [8.8053, 0.0, 9.2738], [8.8053, 1.694581, 11.59225], [7.33775, 2.541871, 0.0], [7.33775, 4.236452, 2.31845], [7.33775, 2.541871, 4.6369], [7.33775, 4.236452, 6.95535], [7.33775, 2.541871, 9.2738], [7.33775, 4.236452, 11.59225], [5.8702, 5.083742, 0.0], [5.8702, 6.778323, 2.31845], [5.8702, 5.083742, 4.6369], [5.8702, 6.778323, 6.95535], [5.8702, 5.083742, 9.2738], [5.8702, 6.778323, 11.59225], [4.40265, 7.625613, 0.0], [4.40265, 9.320194, 2.31845], [4.40265, 7.625613, 4.6369], [4.40265, 9.320194, 6.95535], [4.40265, 7.625613, 9.2738], [4.40265, 9.320194, 11.59225]]}, "relaxed_by_dft_angstrom": {"symbols": ["Ti", "Ti", "Ti", "Ti", "Ti", "Ti", "Ti", "Ti", "Ti", "Ti", "Ti", "Ti", "Ti", "Ti", "Ti", "Ti", "Ti", "Ti", "Ti", "Ti", "Ti", "Ti", "Ti", "Ti", "Ti", "Ti", "Ti", "Ti", "Ti", "Ti", "Ti", "Ti", "Ti", "Ti", "Ti", "Ti", "Ti", "Ti", "Ti", "Ti", "Ti", "Ti", "Ti", "Ti", "Ti", "Ti", "Ti", "Ti", "Ti", "Ti", "Ti", "Ti", "Ti", "Ti", "Ti", "Ti", "Ti", "Ti", "Ti", "Ti", "Ti", "Ti", "Ti", "Ti", "Ti", "Ti", "Ti", "Ti", "Ti", "Ti", "Ti", "Ti", "Ti", "Ti", "Ti", "Ti", "Ti", "Ti", "Ti", "Ti", "Ti", "Ti", "Ti", "Ti", "Ti", "Ti", "Ti", "Ti", "Ti", "Ti", "Ti", "Ti", "Ti", "Ti", "Ti", "Ti"], "cell": [[11.7404, 0.0, 0.0], [-5.8702, 10.167485, 0.0], [0.0, 0.0, 13.9107]], "positions": [[-0.0, -0.0, -0.0], [0.0, 1.694581, 2.31845], [-0.0, -0.0, 4.6369], [0.0, 1.694581, 6.95535], [-0.0, -0.0, 9.2738], [0.0, 1.694581, 11.59225], [-1.46755, 2.541871, -0.0], [-1.46755, 4.236452, 2.31845], [-1.46755, 2.541871, 4.6369], [-1.46755, 4.236452, 6.95535], [-1.46755, 2.541871, 9.2738], [-1.46755, 4.236452, 11.59225], [-2.9351, 5.083742, -0.0], [-2.9351, 6.778323, 2.31845], [-2.9351, 5.083742, 4.6369], [-2.9351, 6.778323, 6.95535], [-2.9351, 5.083742, 9.2738], [-2.9351, 6.778323, 11.59225], [-4.40265, 7.625613, -0.0], [-4.40265, 9.320194, 2.31845], [-4.40265, 7.625613, 4.6369], [-4.40265, 9.320194, 6.95535], [-4.40265, 7.625613, 9.2738], [-4.40265, 9.320194, 11.59225], [2.9351, -0.0, -0.0], [2.9351, 1.694581, 2.31845], [2.9351, -0.0, 4.6369], [2.9351, 1.694581, 6.95535], [2.9351, -0.0, 9.2738], [2.9351, 1.694581, 11.59225], [1.46755, 2.541871, -0.0], [1.46755, 4.236452, 2.31845], [1.46755, 2.541871, 4.6369], [1.46755, 4.236452, 6.95535], [1.46755, 2.541871, 9.2738], [1.46755, 4.236452, 11.59225], [-0.0, 5.083742, -0.0], [-0.0, 6.778323, 2.31845], [-0.0, 5.083742, 4.6369], [-0.0, 6.778323, 6.95535], [-0.0, 5.083742, 9.2738], [-0.0, 6.778323, 11.59225], [-1.46755, 7.625613, -0.0], [-1.46755, 9.320194, 2.31845], [-1.46755, 7.625613, 4.6369], [-1.46755, 9.320194, 6.95535], [-1.46755, 7.625613, 9.2738], [-1.46755, 9.320194, 11.59225], [5.8702, -0.0, -0.0], [5.8702, 1.694581, 2.31845], [5.8702, -0.0, 4.6369], [5.8702, 1.694581, 6.95535], [5.8702, -0.0, 9.2738], [5.8702, 1.694581, 11.59225], [4.40265, 2.541871, -0.0], [4.40265, 4.236452, 2.31845], [4.40265, 2.541871, 4.6369], [4.40265, 4.236452, 6.95535], [4.40265, 2.541871, 9.2738], [4.40265, 4.236452, 11.59225], [2.9351, 5.083742, -0.0], [2.9351, 6.778323, 2.31845], [2.9351, 5.083742, 4.6369], [2.9351, 6.778323, 6.95535], [2.9351, 5.083742, 9.2738], [2.9351, 6.778323, 11.59225], [1.46755, 7.625613, -0.0], [1.46755, 9.320194, 2.31845], [1.46755, 7.625613, 4.6369], [1.46755, 9.320194, 6.95535], [1.46755, 7.625613, 9.2738], [1.46755, 9.320194, 11.59225], [8.8053, -0.0, -0.0], [8.8053, 1.694581, 2.31845], [8.8053, -0.0, 4.6369], [8.8053, 1.694581, 6.95535], [8.8053, -0.0, 9.2738], [8.8053, 1.694581, 11.59225], [7.33775, 2.541871, -0.0], [7.33775, 4.236452, 2.31845], [7.33775, 2.541871, 4.6369], [7.33775, 4.236452, 6.95535], [7.33775, 2.541871, 9.2738], [7.33775, 4.236452, 11.59225], [5.8702, 5.083742, -0.0], [5.8702, 6.778323, 2.31845], [5.8702, 5.083742, 4.6369], [5.8702, 6.778323, 6.95535], [5.8702, 5.083742, 9.2738], [5.8702, 6.778323, 11.59225], [4.40265, 7.625613, -0.0], [4.40265, 9.320194, 2.31845], [4.40265, 7.625613, 4.6369], [4.40265, 9.320194, 6.95535], [4.40265, 7.625613, 9.2738], [4.40265, 9.320194, 11.59225]]}}, {"cell": "grain with one Mg", "site": "in place of one Ti, 12 neighbours at 2.91–2.95 Å and the next at 4.12", "energy_from_the_grain_eV": 0.0, "k_mesh": [5, 5, 4], "energy_eV": -239840.79197340165, "stress_GPa": [[-0.2401, 0.0, -0.0], [0.0, -0.2401, -0.0], [-0.0, -0.0, -0.3503]], "total_site_moment_bohr_magnetons": 0.0, "start_made_by": "relaxation in the learned potential PET-MAD", "start_angstrom": {"symbols": ["Mg", "Ti", "Ti", "Ti", "Ti", "Ti", "Ti", "Ti", "Ti", "Ti", "Ti", "Ti", "Ti", "Ti", "Ti", "Ti", "Ti", "Ti", "Ti", "Ti", "Ti", "Ti", "Ti", "Ti", "Ti", "Ti", "Ti", "Ti", "Ti", "Ti", "Ti", "Ti", "Ti", "Ti", "Ti", "Ti", "Ti", "Ti", "Ti", "Ti", "Ti", "Ti", "Ti", "Ti", "Ti", "Ti", "Ti", "Ti", "Ti", "Ti", "Ti", "Ti", "Ti", "Ti", "Ti", "Ti", "Ti", "Ti", "Ti", "Ti", "Ti", "Ti", "Ti", "Ti", "Ti", "Ti", "Ti", "Ti", "Ti", "Ti", "Ti", "Ti", "Ti", "Ti", "Ti", "Ti", "Ti", "Ti", "Ti", "Ti", "Ti", "Ti", "Ti", "Ti", "Ti", "Ti", "Ti", "Ti", "Ti", "Ti", "Ti", "Ti", "Ti", "Ti", "Ti", "Ti"], "cell": [[11.7404, 0.0, 0.0], [-5.8702, 10.167485, 0.0], [0.0, 0.0, 13.9107]], "positions": [[0.000944, 0.003896, 0.004883], [0.000944, 1.722623, 2.353295], [0.000944, 0.003896, 4.609981], [0.000944, 1.690828, 6.960233], [0.000944, 0.003896, 9.310486], [0.000944, 1.722623, 11.567172], [-1.50705, 2.548801, 0.004883], [-1.469639, 4.239086, 2.323165], [-1.467092, 2.547409, 4.648941], [-1.462856, 4.242436, 6.960233], [-1.467092, 2.547409, 9.271525], [-1.469639, 4.239086, 11.597302], [-2.927126, 5.091697, 0.004883], [-2.936766, 6.780224, 2.323165], [-2.935471, 5.086879, 4.643073], [-2.930473, 6.784422, 6.960233], [-2.935471, 5.086879, 9.277393], [-2.936766, 6.780224, 11.597302], [-4.419301, 7.592967, 0.004883], [-4.380795, 9.312018, 2.353295], [-4.400527, 7.628268, 4.648941], [-4.40833, 9.327915, 6.960233], [-4.400527, 7.628268, 9.271525], [-4.380795, 9.312018, 11.567172], [2.958893, 0.037405, 0.004883], [2.935164, 1.697969, 2.333106], [2.937709, 0.003496, 4.648941], [2.941046, 1.701365, 6.960233], [2.937709, 0.003496, 9.271525], [2.935164, 1.697969, 11.587361], [1.508938, 2.548801, 0.004883], [1.471527, 4.239086, 2.323165], [1.46898, 2.547409, 4.648941], [1.464745, 4.242436, 6.960233], [1.46898, 2.547409, 9.271525], [1.471527, 4.239086, 11.597302], [0.000944, 5.069193, 0.004883], [0.000944, 6.782219, 2.313174], [0.000944, 5.088509, 4.638193], [0.000944, 6.782219, 6.960233], [0.000944, 5.088509, 9.282273], [0.000944, 6.782219, 11.607292], [-1.482581, 7.638733, 0.004883], [-1.466183, 9.327349, 2.323165], [-1.465852, 7.629074, 4.638193], [-1.466672, 9.319799, 6.960233], [-1.465852, 7.629074, 9.282273], [-1.466183, 9.327349, 11.597302], [5.871144, -0.004221, 0.004883], [5.871144, 1.696868, 2.320281], [5.871144, 0.005415, 4.643073], [5.871144, 1.6973, 6.960233], [5.871144, 0.005415, 9.277393], [5.871144, 1.696868, 11.600185], [4.398879, 2.543045, 0.004883], [4.402201, 4.241152, 2.320281], [4.407388, 2.547958, 4.64375], [4.402575, 4.240937, 6.960233], [4.407388, 2.547958, 9.276716], [4.402201, 4.241152, 11.600185], [2.929014, 5.091697, 0.004883], [2.938654, 6.780224, 2.323165], [2.937359, 5.086879, 4.643073], [2.932361, 6.784422, 6.960233], [2.937359, 5.086879, 9.277393], [2.938654, 6.780224, 11.597302], [1.484469, 7.638733, 0.004883], [1.468071, 9.327349, 2.323165], [1.46774, 7.629074, 4.638193], [1.46856, 9.319799, 6.960233], [1.46774, 7.629074, 9.282273], [1.468071, 9.327349, 11.597302], [8.783395, 0.037405, 0.004883], [8.807124, 1.697969, 2.333106], [8.80458, 0.003496, 4.648941], [8.801242, 1.701365, 6.960233], [8.80458, 0.003496, 9.271525], [8.807124, 1.697969, 11.587361], [7.343409, 2.543045, 0.004883], [7.340087, 4.241152, 2.320281], [7.3349, 2.547958, 4.64375], [7.339713, 4.240937, 6.960233], [7.3349, 2.547958, 9.276716], [7.340087, 4.241152, 11.600185], [5.871144, 5.093083, 0.004883], [5.871144, 6.783235, 2.333106], [5.871144, 5.083258, 4.64375], [5.871144, 6.776444, 6.960233], [5.871144, 5.083258, 9.276716], [5.871144, 6.783235, 11.587361], [4.421189, 7.592967, 0.004883], [4.382683, 9.312018, 2.353295], [4.402415, 7.628268, 4.648941], [4.410218, 9.327915, 6.960233], [4.402415, 7.628268, 9.271525], [4.382683, 9.312018, 11.567172]]}, "relaxed_by_dft_angstrom": {"symbols": ["Mg", "Ti", "Ti", "Ti", "Ti", "Ti", "Ti", "Ti", "Ti", "Ti", "Ti", "Ti", "Ti", "Ti", "Ti", "Ti", "Ti", "Ti", "Ti", "Ti", "Ti", "Ti", "Ti", "Ti", "Ti", "Ti", "Ti", "Ti", "Ti", "Ti", "Ti", "Ti", "Ti", "Ti", "Ti", "Ti", "Ti", "Ti", "Ti", "Ti", "Ti", "Ti", "Ti", "Ti", "Ti", "Ti", "Ti", "Ti", "Ti", "Ti", "Ti", "Ti", "Ti", "Ti", "Ti", "Ti", "Ti", "Ti", "Ti", "Ti", "Ti", "Ti", "Ti", "Ti", "Ti", "Ti", "Ti", "Ti", "Ti", "Ti", "Ti", "Ti", "Ti", "Ti", "Ti", "Ti", "Ti", "Ti", "Ti", "Ti", "Ti", "Ti", "Ti", "Ti", "Ti", "Ti", "Ti", "Ti", "Ti", "Ti", "Ti", "Ti", "Ti", "Ti", "Ti", "Ti"], "cell": [[11.7404, 0.0, 0.0], [-5.8702, 10.167485, 0.0], [0.0, 0.0, 13.9107]], "positions": [[0.000944, 0.003896, 0.004883], [0.000944, 1.732648, 2.345278], [0.000944, 0.003896, 4.582995], [0.000944, 1.67703, 6.960233], [0.000944, 0.003896, 9.337471], [0.000944, 1.732648, 11.575188], [-1.498311, 2.550065, 0.004883], [-1.47273, 4.240125, 2.330823], [-1.463327, 2.546227, 4.653105], [-1.458642, 4.243338, 6.960233], [-1.463327, 2.546227, 9.267362], [-1.47273, 4.240125, 11.589643], [-2.929437, 5.090363, 0.004883], [-2.937411, 6.777027, 2.330823], [-2.937251, 5.085851, 4.647201], [-2.927585, 6.787621, 6.960233], [-2.937251, 5.085851, 9.273265], [-2.937411, 6.777027, 11.589643], [-4.413837, 7.599903, 0.004883], [-4.372113, 9.307005, 2.345278], [-4.399668, 7.63212, 4.653105], [-4.420279, 9.334814, 6.960233], [-4.399668, 7.63212, 9.267362], [-4.372113, 9.307005, 11.575188], [2.955619, 0.029205, 0.004883], [2.94079, 1.701217, 2.34643], [2.934802, 0.000826, 4.653105], [2.945569, 1.703976, 6.960233], [2.934802, 0.000826, 9.267362], [2.94079, 1.701217, 11.574037], [1.5002, 2.550065, 0.004883], [1.474618, 4.240125, 2.330823], [1.465215, 2.546227, 4.653105], [1.46053, 4.243338, 6.960233], [1.465215, 2.546227, 9.267362], [1.474618, 4.240125, 11.589643], [0.000944, 5.073227, 0.004883], [0.000944, 6.782219, 2.311797], [0.000944, 5.092569, 4.635911], [0.000944, 6.782219, 6.960233], [0.000944, 5.092569, 9.284555], [0.000944, 6.782219, 11.608669], [-1.479087, 7.636716, 0.004883], [-1.463737, 9.329506, 2.330823], [-1.462336, 7.627044, 4.635911], [-1.467999, 9.315699, 6.960233], [-1.462336, 7.627044, 9.284555], [-1.463737, 9.329506, 11.589643], [5.871144, -0.001553, 0.004883], [5.871144, 1.700906, 2.326059], [5.871144, 0.00747, 4.647201], [5.871144, 1.698226, 6.960233], [5.871144, 0.00747, 9.273265], [5.871144, 1.700906, 11.594407], [4.40645, 2.547416, 0.004883], [4.405698, 4.239134, 2.326059], [4.406214, 2.54728, 4.644751], [4.403377, 4.240474, 6.960233], [4.406214, 2.54728, 9.275715], [4.405698, 4.239134, 11.594407], [2.931325, 5.090363, 0.004883], [2.939299, 6.777027, 2.330823], [2.939139, 5.085851, 4.647201], [2.929473, 6.787621, 6.960233], [2.939139, 5.085851, 9.273265], [2.939299, 6.777027, 11.589643], [1.480975, 7.636716, 0.004883], [1.465625, 9.329506, 2.330823], [1.464224, 7.627044, 4.635911], [1.469887, 9.315699, 6.960233], [1.464224, 7.627044, 9.284555], [1.465625, 9.329506, 11.589643], [8.786669, 0.029205, 0.004883], [8.801498, 1.701217, 2.34643], [8.807486, 0.000826, 4.653105], [8.796719, 1.703976, 6.960233], [8.807486, 0.000826, 9.267362], [8.801498, 1.701217, 11.574037], [7.335838, 2.547416, 0.004883], [7.33659, 4.239134, 2.326059], [7.336074, 2.54728, 4.644751], [7.338911, 4.240474, 6.960233], [7.336074, 2.54728, 9.275715], [7.33659, 4.239134, 11.594407], [5.871144, 5.084341, 0.004883], [5.871144, 6.776739, 2.34643], [5.871144, 5.084613, 4.644751], [5.871144, 6.771221, 6.960233], [5.871144, 5.084613, 9.275715], [5.871144, 6.776739, 11.574037], [4.415725, 7.599903, 0.004883], [4.374001, 9.307005, 2.345278], [4.401556, 7.63212, 4.653105], [4.422167, 9.334814, 6.960233], [4.401556, 7.63212, 9.267362], [4.374001, 9.307005, 11.575188]]}}, {"cell": "clean Σ13(31-40) tilt boundary", "k_mesh": [4, 3, 2], "energy_eV": -280478.9120762817, "stress_GPa": [[-3.136, -0.0759, -0.1435], [-0.0759, -0.3206, -0.0244], [-0.1435, -0.0244, -0.8672]], "total_site_moment_bohr_magnetons": 0.0, "start_made_by": "relaxation in the learned potential PET-MAD", "start_angstrom": {"symbols": ["Ti", "Ti", "Ti", "Ti", "Ti", "Ti", "Ti", "Ti", "Ti", "Ti", "Ti", "Ti", "Ti", "Ti", "Ti", "Ti", "Ti", "Ti", "Ti", "Ti", "Ti", "Ti", "Ti", "Ti", "Ti", "Ti", "Ti", "Ti", "Ti", "Ti", "Ti", "Ti", "Ti", "Ti", "Ti", "Ti", "Ti", "Ti", "Ti", "Ti", "Ti", "Ti", "Ti", "Ti", "Ti", "Ti", "Ti", "Ti", "Ti", "Ti", "Ti", "Ti", "Ti", "Ti", "Ti", "Ti", "Ti", "Ti", "Ti", "Ti", "Ti", "Ti", "Ti", "Ti", "Ti", "Ti", "Ti", "Ti", "Ti", "Ti", "Ti", "Ti", "Ti", "Ti", "Ti", "Ti", "Ti", "Ti", "Ti", "Ti", "Ti", "Ti", "Ti", "Ti", "Ti", "Ti", "Ti", "Ti", "Ti", "Ti", "Ti", "Ti", "Ti", "Ti", "Ti", "Ti", "Ti", "Ti", "Ti", "Ti", "Ti", "Ti", "Ti", "Ti", "Ti", "Ti", "Ti", "Ti", "Ti", "Ti", "Ti", "Ti"], "cell": [[9.2738, 0.0, 0.0], [0.0, 10.582654, 0.0], [2.086605, -4.938572, 19.524311]], "positions": [[8.28454, 0.054344, 15.128377], [10.50137, 6.194177, 14.885966], [7.538523, 2.852863, 15.818952], [10.363365, -1.494287, 15.483573], [8.005874, 5.680644, 16.382661], [10.213457, 1.228113, 16.4364], [7.984972, -2.030272, 17.153544], [10.044853, 4.093215, 16.814181], [7.900077, 0.761094, 18.014877], [10.309619, -3.689929, 17.655989], [7.80404, 3.67524, 18.53224], [10.24223, -0.876169, 18.376243], [7.956606, -4.107916, 19.294708], [10.191912, 2.090138, 19.084585], [1.199149, 3.616692, 0.462917], [3.434455, 9.814746, 0.252795], [1.148831, 6.582999, 1.17126], [3.587021, 2.03159, 1.015263], [1.081442, 9.396759, 1.891513], [3.490984, 4.945736, 1.532626], [1.346208, 1.613615, 2.733321], [3.40609, 7.737102, 2.393959], [1.177604, 4.478717, 3.111103], [3.385187, 0.026186, 3.164842], [1.027696, 7.201117, 4.06393], [3.852539, 2.853967, 3.72855], [0.889691, -0.487348, 4.661536], [3.106521, 5.652486, 4.419126], [9.22433, 2.667513, 14.161333], [3.19349, -2.632634, 14.402546], [8.777668, 5.357126, 13.477312], [1.925109, 0.89383, 13.749151], [9.54044, -2.452385, 12.815077], [2.073404, 3.833525, 13.125368], [9.078475, 0.382243, 12.218897], [2.203842, 6.518549, 12.106542], [9.113709, 3.333952, 11.418415], [2.378839, -1.214925, 11.834881], [9.151986, 6.068601, 10.530876], [2.144233, 1.670867, 11.042547], [9.231581, -1.655996, 10.125378], [2.240914, 4.457767, 10.149531], [9.150147, 1.249063, 9.397972], [2.15948, 7.362826, 9.422124], [9.246828, 4.035963, 8.504955], [2.239075, -0.361771, 9.016626], [9.012222, 6.921755, 7.712621], [2.277352, 2.372878, 8.129088], [9.187219, -0.811719, 7.44096], [2.312587, 5.324586, 7.328606], [9.317657, 1.873305, 6.422135], [1.850622, 8.159215, 6.732426], [9.465952, 4.813, 5.798351], [2.613393, 0.349703, 6.07019], [8.197571, 8.339464, 5.144956], [2.166732, 3.039317, 5.38617], [3.64764, 0.054344, 15.128377], [5.86447, 6.194177, 14.885966], [2.901623, 2.852863, 15.818952], [5.726465, -1.494287, 15.483573], [3.368974, 5.680644, 16.382661], [5.576557, 1.228113, 16.4364], [3.348072, -2.030272, 17.153544], [5.407953, 4.093215, 16.814181], [3.263177, 0.761094, 18.014877], [5.672719, -3.689929, 17.655989], [3.16714, 3.67524, 18.53224], [5.60533, -0.876169, 18.376243], [3.319706, -4.107916, 19.294708], [5.555012, 2.090138, 19.084585], [5.836049, 3.616692, 0.462917], [8.071355, 9.814746, 0.252795], [5.785731, 6.582999, 1.17126], [8.223921, 2.03159, 1.015263], [5.718342, 9.396759, 1.891513], [8.127884, 4.945736, 1.532626], [5.983108, 1.613615, 2.733321], [8.04299, 7.737102, 2.393959], [5.814504, 4.478717, 3.111103], [8.022087, 0.026186, 3.164842], [5.664596, 7.201117, 4.06393], [8.489439, 2.853967, 3.72855], [5.526591, -0.487348, 4.661536], [7.743421, 5.652486, 4.419126], [4.58743, 2.667513, 14.161333], [7.83039, -2.632634, 14.402546], [4.140768, 5.357126, 13.477312], [6.562009, 0.89383, 13.749151], [4.90354, -2.452385, 12.815077], [6.710304, 3.833525, 13.125368], [4.441575, 0.382243, 12.218897], [6.840742, 6.518549, 12.106542], [4.476809, 3.333952, 11.418415], [7.015739, -1.214925, 11.834881], [4.515086, 6.068601, 10.530876], [6.781133, 1.670867, 11.042547], [4.594681, -1.655996, 10.125378], [6.877814, 4.457767, 10.149531], [4.513247, 1.249063, 9.397972], [6.79638, 7.362826, 9.422124], [4.609928, 4.035963, 8.504955], [6.875975, -0.361771, 9.016626], [4.375322, 6.921755, 7.712621], [6.914252, 2.372878, 8.129088], [4.550319, -0.811719, 7.44096], [6.949487, 5.324586, 7.328606], [4.680757, 1.873305, 6.422135], [6.487522, 8.159215, 6.732426], [4.829052, 4.813, 5.798351], [7.250293, 0.349703, 6.07019], [3.560671, 8.339464, 5.144956], [6.803632, 3.039317, 5.38617]]}, "relaxed_by_dft_angstrom": {"symbols": ["Ti", "Ti", "Ti", "Ti", "Ti", "Ti", "Ti", "Ti", "Ti", "Ti", "Ti", "Ti", "Ti", "Ti", "Ti", "Ti", "Ti", "Ti", "Ti", "Ti", "Ti", "Ti", "Ti", "Ti", "Ti", "Ti", "Ti", "Ti", "Ti", "Ti", "Ti", "Ti", "Ti", "Ti", "Ti", "Ti", "Ti", "Ti", "Ti", "Ti", "Ti", "Ti", "Ti", "Ti", "Ti", "Ti", "Ti", "Ti", "Ti", "Ti", "Ti", "Ti", "Ti", "Ti", "Ti", "Ti", "Ti", "Ti", "Ti", "Ti", "Ti", "Ti", "Ti", "Ti", "Ti", "Ti", "Ti", "Ti", "Ti", "Ti", "Ti", "Ti", "Ti", "Ti", "Ti", "Ti", "Ti", "Ti", "Ti", "Ti", "Ti", "Ti", "Ti", "Ti", "Ti", "Ti", "Ti", "Ti", "Ti", "Ti", "Ti", "Ti", "Ti", "Ti", "Ti", "Ti", "Ti", "Ti", "Ti", "Ti", "Ti", "Ti", "Ti", "Ti", "Ti", "Ti", "Ti", "Ti", "Ti", "Ti", "Ti", "Ti"], "cell": [[9.2738, 0.0, 0.0], [0.0, 10.582654, 0.0], [2.086605, -4.938572, 19.524311]], "positions": [[8.266245, -0.003844, 15.125327], [10.488684, 6.119645, 14.911225], [7.601742, 2.863128, 15.837667], [10.343627, -1.551484, 15.533203], [7.991599, 5.681297, 16.443662], [10.244124, 1.194685, 16.413109], [7.950306, -2.040427, 17.19225], [10.093816, 4.073308, 16.882448], [7.910004, 0.767075, 17.980974], [10.285554, -3.683872, 17.661337], [7.833141, 3.657098, 18.557568], [10.222191, -0.878294, 18.394464], [7.947344, -4.088056, 19.29952], [10.214422, 2.043683, 19.083473], [1.176639, 3.663147, 0.464029], [3.443718, 9.794886, 0.247982], [1.16887, 6.585124, 1.153038], [3.55792, 2.049732, 0.989935], [1.105507, 9.390702, 1.886165], [3.481057, 4.939755, 1.566528], [1.297245, 1.633522, 2.665054], [3.440755, 7.747257, 2.355253], [1.146937, 4.512145, 3.134393], [3.399462, 0.025533, 3.103841], [1.047434, 7.258314, 4.0143], [3.789319, 2.843702, 3.709835], [0.902377, -0.412815, 4.636277], [3.124816, 5.710673, 4.422176], [9.23041, 2.62554, 14.116963], [3.206888, -2.692462, 14.452464], [8.82481, 5.311663, 13.444288], [1.936064, 0.812288, 13.72427], [9.512648, -2.419723, 12.813399], [2.11737, 3.764682, 13.100728], [9.10428, 0.410212, 12.159538], [2.169004, 6.491472, 12.125931], [9.143169, 3.333716, 11.389454], [2.366476, -1.235673, 11.780823], [9.128286, 6.096689, 10.534258], [2.159727, 1.670412, 11.020416], [9.245279, -1.649528, 10.119512], [2.241889, 4.450624, 10.15898], [9.149172, 1.256206, 9.388523], [2.145783, 7.356358, 9.427991], [9.231334, 4.036418, 8.527087], [2.262776, -0.389859, 9.013244], [9.024585, 6.942502, 7.76668], [2.247892, 2.373114, 8.158049], [9.222057, -0.784643, 7.421572], [2.286781, 5.296618, 7.387965], [9.273691, 1.942148, 6.446775], [1.878413, 8.126553, 6.734103], [9.454997, 4.894541, 5.823233], [2.566251, 0.395167, 6.103214], [8.184173, 8.399292, 5.095038], [2.160651, 3.08129, 5.43054], [3.629345, -0.003844, 15.125327], [5.851784, 6.119645, 14.911225], [2.964842, 2.863128, 15.837667], [5.706727, -1.551484, 15.533203], [3.354699, 5.681297, 16.443662], [5.607224, 1.194685, 16.413109], [3.313406, -2.040427, 17.19225], [5.456916, 4.073308, 16.882448], [3.273104, 0.767075, 17.980974], [5.648654, -3.683872, 17.661337], [3.196241, 3.657098, 18.557568], [5.585291, -0.878294, 18.394464], [3.310444, -4.088056, 19.29952], [5.577522, 2.043683, 19.083473], [5.813539, 3.663147, 0.464029], [8.080618, 9.794886, 0.247982], [5.80577, 6.585124, 1.153038], [8.19482, 2.049732, 0.989935], [5.742407, 9.390702, 1.886165], [8.117957, 4.939755, 1.566528], [5.934145, 1.633522, 2.665054], [8.077655, 7.747257, 2.355253], [5.783837, 4.512145, 3.134393], [8.036362, 0.025533, 3.103841], [5.684334, 7.258314, 4.0143], [8.426219, 2.843702, 3.709835], [5.539277, -0.412815, 4.636277], [7.761716, 5.710673, 4.422176], [4.59351, 2.62554, 14.116963], [7.843788, -2.692462, 14.452464], [4.18791, 5.311663, 13.444288], [6.572964, 0.812288, 13.72427], [4.875748, -2.419723, 12.813399], [6.75427, 3.764682, 13.100728], [4.46738, 0.410212, 12.159538], [6.805904, 6.491472, 12.125931], [4.506269, 3.333716, 11.389454], [7.003376, -1.235673, 11.780823], [4.491386, 6.096689, 10.534258], [6.796627, 1.670412, 11.020416], [4.608379, -1.649528, 10.119512], [6.878789, 4.450624, 10.15898], [4.512272, 1.256206, 9.388523], [6.782683, 7.356358, 9.427991], [4.594434, 4.036418, 8.527087], [6.899676, -0.389859, 9.013244], [4.387685, 6.942502, 7.76668], [6.884792, 2.373114, 8.158049], [4.585157, -0.784643, 7.421572], [6.923681, 5.296618, 7.387965], [4.636791, 1.942148, 6.446775], [6.515313, 8.126553, 6.734103], [4.818097, 4.894541, 5.823233], [7.203151, 0.395167, 6.103214], [3.547273, 8.399292, 5.095038], [6.797551, 3.08129, 5.43054]]}}, {"cell": "Σ13(31-40) tilt boundary with one Mg", "site": "in place of one Ti, 0.1 Å from site 14, 12 neighbours at 2.72–3.13 Å and the next at 3.93", "energy_from_the_grain_eV": 0.003, "k_mesh": [4, 3, 2], "energy_eV": -279900.4350181451, "stress_GPa": [[-3.3667, -0.1581, -0.1676], [-0.1581, -0.5994, 0.0735], [-0.1676, 0.0735, -0.9322]], "total_site_moment_bohr_magnetons": 0.0, "start_made_by": "relaxation in the learned potential PET-MAD", "start_angstrom": {"symbols": ["Ti", "Ti", "Ti", "Ti", "Ti", "Ti", "Ti", "Ti", "Ti", "Ti", "Ti", "Ti", "Ti", "Ti", "Ti", "Ti", "Ti", "Ti", "Ti", "Ti", "Ti", "Ti", "Ti", "Ti", "Ti", "Ti", "Ti", "Ti", "Ti", "Ti", "Ti", "Ti", "Ti", "Mg", "Ti", "Ti", "Ti", "Ti", "Ti", "Ti", "Ti", "Ti", "Ti", "Ti", "Ti", "Ti", "Ti", "Ti", "Ti", "Ti", "Ti", "Ti", "Ti", "Ti", "Ti", "Ti", "Ti", "Ti", "Ti", "Ti", "Ti", "Ti", "Ti", "Ti", "Ti", "Ti", "Ti", "Ti", "Ti", "Ti", "Ti", "Ti", "Ti", "Ti", "Ti", "Ti", "Ti", "Ti", "Ti", "Ti", "Ti", "Ti", "Ti", "Ti", "Ti", "Ti", "Ti", "Ti", "Ti", "Ti", "Ti", "Ti", "Ti", "Ti", "Ti", "Ti", "Ti", "Ti", "Ti", "Ti", "Ti", "Ti", "Ti", "Ti", "Ti", "Ti", "Ti", "Ti", "Ti", "Ti", "Ti", "Ti"], "cell": [[9.2738, 0.0, 0.0], [0.0, 10.582654, 0.0], [2.086605, -4.938572, 19.524311]], "positions": [[8.265268, -0.016373, 15.141421], [10.462059, 6.18453, 14.943059], [7.619199, 2.863352, 15.831406], [10.360032, -1.53182, 15.538722], [8.00259, 5.689051, 16.459965], [10.246376, 1.203935, 16.408197], [7.963595, -2.050391, 17.201909], [10.111144, 4.073817, 16.875478], [7.913167, 0.766528, 17.992916], [10.300851, -3.69306, 17.680719], [7.845015, 3.652412, 18.555349], [10.224331, -0.878035, 18.405525], [7.951944, -4.085582, 19.306621], [10.220645, 2.050986, 19.081527], [1.177111, 3.657645, 0.473004], [3.455134, 9.794238, 0.255615], [1.167462, 6.589836, 1.164499], [3.560002, 2.051077, 1.001232], [1.109166, 9.396654, 1.893183], [3.47992, 4.945856, 1.565342], [1.298581, 1.640264, 2.677248], [3.441168, 7.749723, 2.359577], [1.14587, 4.518842, 3.141525], [3.400967, 0.031734, 3.110378], [1.046722, 7.265434, 4.02226], [3.79058, 2.850836, 3.716521], [0.901019, -0.405788, 4.642432], [3.128002, 5.718636, 4.424713], [9.125967, 2.51533, 14.070188], [3.210708, -2.68776, 14.4416], [8.839482, 5.323542, 13.455408], [1.937478, 0.80263, 13.72229], [9.536915, -2.431247, 12.81594], [2.116704, 3.744817, 13.16888], [9.105101, 0.392123, 12.171949], [2.18252, 6.489485, 12.127039], [9.109183, 3.338631, 11.374959], [2.371883, -1.23359, 11.774118], [9.114021, 6.110754, 10.531223], [2.150015, 1.640473, 11.0212], [9.247482, -1.642322, 10.111964], [2.234269, 4.480187, 10.166601], [9.14541, 1.259059, 9.390009], [2.138798, 7.35649, 9.432678], [9.228714, 4.047596, 8.535348], [2.259488, -0.380308, 9.00732], [9.017664, 6.950688, 7.763708], [2.23844, 2.383992, 8.1763], [9.21901, -0.781532, 7.420383], [2.281239, 5.301944, 7.391059], [9.270246, 1.947305, 6.455536], [1.875795, 8.134194, 6.735623], [9.448993, 4.896992, 5.828863], [2.562968, 0.404108, 6.109749], [8.179461, 8.4085, 5.093652], [2.158604, 3.089455, 5.439111], [3.643516, 0.007682, 15.127525], [5.872663, 6.127579, 14.910358], [3.028746, 2.825928, 15.905658], [5.71517, -1.554149, 15.554657], [3.370955, 5.689206, 16.424122], [5.605757, 1.197314, 16.424731], [3.317173, -2.045633, 17.1995], [5.476307, 4.081839, 16.8866], [3.271546, 0.750655, 17.996983], [5.652552, -3.68314, 17.668175], [3.198602, 3.677682, 18.568947], [5.591189, -0.886534, 18.404269], [3.320052, -4.088701, 19.30807], [5.571271, 2.049405, 19.083069], [5.816097, 3.664007, 0.473367], [8.083652, 9.795672, 0.253082], [5.805412, 6.591608, 1.154033], [8.195459, 2.048073, 1.000222], [5.746885, 9.395194, 1.894462], [8.118645, 4.946295, 1.56816], [5.934876, 1.640435, 2.677279], [8.077888, 7.749371, 2.359774], [5.781372, 4.521787, 3.138788], [8.037057, 0.033247, 3.112799], [5.683941, 7.265999, 4.019069], [8.427218, 2.850973, 3.714799], [5.536487, -0.405223, 4.64253], [7.763444, 5.71848, 4.427121], [4.61599, 2.621028, 14.147583], [7.856384, -2.69173, 14.454571], [4.285391, 5.36964, 13.398809], [6.572183, 0.809659, 13.737485], [4.901756, -2.400482, 12.815551], [6.755794, 3.770082, 13.092013], [4.471858, 0.413884, 12.164801], [6.811394, 6.494747, 12.139271], [4.510954, 3.337287, 11.388079], [7.010437, -1.23715, 11.77154], [4.4858, 6.110311, 10.540175], [6.796873, 1.67547, 11.035406], [4.604672, -1.637581, 10.116661], [6.863183, 4.455805, 10.159526], [4.50891, 1.262206, 9.396174], [6.777862, 7.372028, 9.424968], [4.581777, 4.04232, 8.531799], [6.8973, -0.380596, 9.014153], [4.380574, 6.947807, 7.765444], [6.878353, 2.387702, 8.167382], [4.588436, -0.780536, 7.422675], [6.917762, 5.301249, 7.395403], [4.631862, 1.947499, 6.457871], [6.511747, 8.133128, 6.733632], [4.816859, 4.899273, 5.82592], [7.198718, 0.404557, 6.109649], [3.543621, 8.407707, 5.095645], [6.793632, 3.088259, 5.43385]]}, "relaxed_by_dft_angstrom": {"symbols": ["Ti", "Ti", "Ti", "Ti", "Ti", "Ti", "Ti", "Ti", "Ti", "Ti", "Ti", "Ti", "Ti", "Ti", "Ti", "Ti", "Ti", "Ti", "Ti", "Ti", "Ti", "Ti", "Ti", "Ti", "Ti", "Ti", "Ti", "Ti", "Ti", "Ti", "Ti", "Ti", "Ti", "Mg", "Ti", "Ti", "Ti", "Ti", "Ti", "Ti", "Ti", "Ti", "Ti", "Ti", "Ti", "Ti", "Ti", "Ti", "Ti", "Ti", "Ti", "Ti", "Ti", "Ti", "Ti", "Ti", "Ti", "Ti", "Ti", "Ti", "Ti", "Ti", "Ti", "Ti", "Ti", "Ti", "Ti", "Ti", "Ti", "Ti", "Ti", "Ti", "Ti", "Ti", "Ti", "Ti", "Ti", "Ti", "Ti", "Ti", "Ti", "Ti", "Ti", "Ti", "Ti", "Ti", "Ti", "Ti", "Ti", "Ti", "Ti", "Ti", "Ti", "Ti", "Ti", "Ti", "Ti", "Ti", "Ti", "Ti", "Ti", "Ti", "Ti", "Ti", "Ti", "Ti", "Ti", "Ti", "Ti", "Ti", "Ti", "Ti"], "cell": [[9.2738, 0.0, 0.0], [0.0, 10.582654, 0.0], [2.086605, -4.938572, 19.524311]], "positions": [[8.247565, -0.030831, 15.144297], [10.45868, 6.177047, 14.946762], [7.60698, 2.849279, 15.838376], [10.355162, -1.537707, 15.527363], [8.002065, 5.667784, 16.451777], [10.263435, 1.172142, 16.409131], [7.964673, -2.054206, 17.197147], [10.10839, 4.053109, 16.88427], [7.90968, 0.761324, 17.999164], [10.293787, -3.701069, 17.675286], [7.837613, 3.64688, 18.55698], [10.226904, -0.883423, 18.402963], [7.950142, -4.089693, 19.306977], [10.224579, 2.042411, 19.084646], [1.180455, 3.655008, 0.470633], [3.453427, 9.789064, 0.260628], [1.172005, 6.585491, 1.16836], [3.559944, 2.045791, 0.999682], [1.112056, 9.393948, 1.896698], [3.48585, 4.936059, 1.567317], [1.298742, 1.639785, 2.673516], [3.441793, 7.741862, 2.364411], [1.149601, 4.519353, 3.141622], [3.401996, 0.031775, 3.114846], [1.046708, 7.267404, 4.034223], [3.788443, 2.850503, 3.715662], [0.897988, -0.398858, 4.647337], [3.128635, 5.720116, 4.426429], [9.146379, 2.514801, 14.094414], [3.184739, -2.676061, 14.418843], [8.8321, 5.315476, 13.464369], [1.935271, 0.805719, 13.719333], [9.521612, -2.429272, 12.812615], [2.114683, 3.769478, 13.181481], [9.083899, 0.397498, 12.16723], [2.174894, 6.501133, 12.109152], [9.126029, 3.346921, 11.389364], [2.368833, -1.233072, 11.781353], [9.111882, 6.107881, 10.521285], [2.13373, 1.626467, 11.016124], [9.2474, -1.643205, 10.114119], [2.244395, 4.496731, 10.148029], [9.139029, 1.263813, 9.380069], [2.140523, 7.362645, 9.426199], [9.227184, 4.050602, 8.534997], [2.25991, -0.377011, 9.007638], [9.022517, 6.96019, 7.752653], [2.248107, 2.390178, 8.175837], [9.217124, -0.773755, 7.423777], [2.285301, 5.306793, 7.386596], [9.275563, 1.958614, 6.456896], [1.888335, 8.140963, 6.744351], [9.451076, 4.900041, 5.828732], [2.5647, 0.409884, 6.111623], [8.178018, 8.414097, 5.092073], [2.161784, 3.09223, 5.439478], [3.640244, 0.006664, 15.122319], [5.856236, 6.123944, 14.918532], [2.99253, 2.82671, 15.886191], [5.706266, -1.563368, 15.5554], [3.36523, 5.68374, 16.416793], [5.6075, 1.193219, 16.433742], [3.313003, -2.04908, 17.189877], [5.465109, 4.068, 16.891804], [3.273509, 0.745758, 18.000276], [5.656186, -3.691855, 17.662813], [3.204949, 3.666942, 18.571118], [5.593482, -0.895802, 18.400924], [3.317164, -4.09383, 19.301944], [5.575919, 2.03877, 19.095176], [5.818733, 3.657918, 0.473731], [8.08184, 9.788302, 0.255105], [5.81043, 6.588692, 1.15979], [8.197616, 2.044757, 0.995938], [5.745943, 9.388738, 1.900884], [8.12359, 4.938759, 1.567195], [5.935096, 1.6386, 2.671927], [8.082222, 7.74526, 2.360707], [5.786831, 4.520083, 3.140887], [8.039013, 0.030575, 3.108138], [5.685448, 7.265383, 4.024559], [8.424979, 2.849425, 3.714584], [5.537056, -0.397536, 4.646672], [7.76455, 5.719535, 4.426523], [4.638606, 2.646935, 14.171022], [7.845385, -2.704702, 14.459621], [4.293859, 5.382854, 13.370253], [6.56156, 0.808138, 13.737727], [4.903383, -2.393461, 12.815781], [6.760754, 3.775712, 13.089682], [4.471246, 0.419803, 12.160634], [6.825624, 6.509915, 12.129018], [4.495594, 3.337021, 11.401489], [7.002353, -1.230631, 11.771912], [4.50185, 6.118716, 10.539827], [6.7908, 1.69563, 11.034613], [4.607871, -1.637096, 10.107432], [6.865859, 4.452424, 10.172506], [4.51025, 1.269084, 9.40146], [6.785482, 7.372831, 9.422248], [4.593864, 4.050698, 8.52864], [6.899007, -0.373841, 9.019301], [4.388998, 6.954043, 7.763553], [6.88209, 2.390505, 8.163016], [4.586905, -0.767271, 7.424209], [6.9232, 5.307968, 7.398633], [4.636253, 1.954464, 6.452226], [6.516774, 8.140584, 6.736157], [4.818908, 4.902164, 5.829106], [7.206265, 0.4103, 6.109189], [3.546241, 8.413623, 5.09468], [6.796523, 3.089658, 5.43461]]}}, {"cell": "Σ13(31-40) tilt boundary with one Mg", "site": "in place of one Ti, 0.1 Å from site 10, 12 neighbours at 2.78–3.19 Å and the next at 4.00", "energy_from_the_grain_eV": 0.031, "k_mesh": [4, 3, 2], "energy_eV": -279900.407244712, "stress_GPa": [[-3.3707, -0.0812, -0.199], [-0.0812, -0.5927, -0.1942], [-0.199, -0.1942, -0.8113]], "total_site_moment_bohr_magnetons": 0.0, "start_made_by": "relaxation in the learned potential PET-MAD", "start_angstrom": {"symbols": ["Ti", "Ti", "Ti", "Ti", "Ti", "Ti", "Ti", "Ti", "Ti", "Ti", "Ti", "Ti", "Ti", "Ti", "Ti", "Ti", "Ti", "Ti", "Ti", "Ti", "Ti", "Ti", "Mg", "Ti", "Ti", "Ti", "Ti", "Ti", "Ti", "Ti", "Ti", "Ti", "Ti", "Ti", "Ti", "Ti", "Ti", "Ti", "Ti", "Ti", "Ti", "Ti", "Ti", "Ti", "Ti", "Ti", "Ti", "Ti", "Ti", "Ti", "Ti", "Ti", "Ti", "Ti", "Ti", "Ti", "Ti", "Ti", "Ti", "Ti", "Ti", "Ti", "Ti", "Ti", "Ti", "Ti", "Ti", "Ti", "Ti", "Ti", "Ti", "Ti", "Ti", "Ti", "Ti", "Ti", "Ti", "Ti", "Ti", "Ti", "Ti", "Ti", "Ti", "Ti", "Ti", "Ti", "Ti", "Ti", "Ti", "Ti", "Ti", "Ti", "Ti", "Ti", "Ti", "Ti", "Ti", "Ti", "Ti", "Ti", "Ti", "Ti", "Ti", "Ti", "Ti", "Ti", "Ti", "Ti", "Ti", "Ti", "Ti", "Ti"], "cell": [[9.2738, 0.0, 0.0], [0.0, 10.582654, 0.0], [2.086605, -4.938572, 19.524311]], "positions": [[8.274913, -0.003643, 15.12964], [10.487854, 6.118736, 14.913861], [7.603831, 2.857571, 15.838839], [10.344944, -1.553016, 15.538614], [7.991415, 5.679393, 16.448163], [10.248034, 1.188628, 16.425058], [7.948043, -2.04726, 17.199572], [10.093928, 4.069539, 16.886547], [7.908931, 0.756736, 17.99158], [10.290136, -3.686366, 17.662832], [7.82936, 3.637151, 18.559585], [10.222488, -0.896713, 18.405508], [7.942955, -4.103367, 19.28565], [10.212027, 2.026623, 19.091962], [1.179952, 3.611125, 0.437609], [3.440013, 9.781263, 0.241438], [1.161681, 6.626989, 1.160093], [3.555867, 2.031794, 0.991041], [1.105749, 9.390212, 1.893738], [3.487634, 4.944534, 1.572864], [1.274572, 1.651072, 2.667974], [3.44711, 7.751066, 2.376754], [1.129372, 4.51561, 3.159483], [3.384753, 0.041571, 3.102069], [1.081916, 7.254586, 4.022645], [3.794511, 2.830948, 3.715175], [0.905989, -0.411128, 4.629119], [3.231075, 5.78986, 4.446989], [9.231383, 2.624668, 14.120154], [3.208568, -2.692993, 14.454021], [8.824865, 5.313336, 13.448061], [1.936541, 0.810239, 13.73224], [9.513751, -2.415491, 12.814853], [2.117117, 3.764743, 13.107631], [9.106675, 0.41532, 12.163201], [2.174909, 6.493592, 12.127525], [9.146495, 3.342079, 11.390919], [2.367579, -1.231992, 11.782784], [9.129086, 6.107003, 10.540507], [2.16271, 1.676543, 11.028442], [9.249948, -1.638957, 10.120753], [2.245129, 4.461835, 10.163563], [9.156396, 1.265419, 9.3959], [2.148439, 7.364583, 9.428398], [9.2379, 4.053533, 8.534017], [2.270569, -0.380661, 9.017997], [9.028693, 6.953568, 7.770816], [2.251719, 2.380883, 8.160184], [9.231559, -0.763103, 7.42715], [2.278315, 5.326925, 7.365188], [9.297204, 1.949068, 6.421398], [1.87609, 8.149831, 6.733241], [9.397287, 4.866424, 5.870469], [2.570051, 0.428408, 6.102208], [8.218974, 8.404061, 5.108703], [2.215591, 3.129576, 5.485078], [3.635247, -0.002098, 15.128241], [5.849838, 6.122081, 14.913513], [2.968335, 2.856392, 15.840039], [5.711438, -1.546507, 15.537033], [3.353854, 5.674253, 16.443853], [5.599779, 1.195916, 16.427502], [3.315433, -2.038013, 17.190191], [5.461019, 4.074448, 16.885491], [3.270824, 0.749784, 18.011584], [5.641345, -3.684334, 17.660842], [3.194583, 3.638157, 18.551675], [5.583981, -0.883405, 18.407368], [3.306431, -4.099033, 19.313195], [5.572229, 2.03593, 19.094566], [5.81337, 3.658838, 0.473978], [8.079986, 9.769644, 0.237002], [5.799553, 6.579355, 1.165317], [8.183247, 2.015423, 1.008875], [5.736517, 9.398103, 1.878449], [8.102062, 4.92184, 1.560373], [5.91114, 1.628489, 2.668552], [8.082663, 7.741508, 2.362498], [5.783668, 4.525911, 3.143607], [8.022826, -0.00325, 3.091227], [5.714984, 7.291332, 4.033918], [8.331918, 2.766044, 3.70758], [5.537213, -0.392354, 4.639427], [7.774739, 5.736763, 4.437192], [4.593974, 2.626567, 14.119537], [7.845163, -2.691086, 14.455833], [4.189634, 5.314151, 13.445293], [6.573506, 0.810953, 13.734365], [4.875892, -2.413686, 12.813823], [6.754695, 3.762982, 13.106233], [4.470014, 0.416385, 12.163191], [6.805521, 6.492138, 12.132364], [4.506152, 3.345613, 11.390554], [7.005458, -1.230939, 11.784563], [4.4955, 6.106458, 10.528184], [6.800826, 1.677415, 11.029912], [4.611699, -1.637854, 10.122638], [6.879391, 4.454032, 10.167617], [4.520602, 1.272577, 9.39639], [6.784664, 7.371154, 9.435863], [4.589626, 4.046311, 8.526062], [6.906578, -0.374518, 9.018696], [4.382917, 6.969304, 7.756241], [6.901361, 2.38805, 8.160305], [4.598015, -0.762767, 7.431719], [6.920147, 5.31998, 7.409499], [4.649367, 1.947631, 6.459405], [6.528455, 8.152501, 6.748059], [4.820766, 4.907099, 5.834015], [7.217554, 0.412054, 6.095723], [3.560279, 8.447395, 5.097201], [6.809944, 3.111427, 5.451044]]}, "relaxed_by_dft_angstrom": {"symbols": ["Ti", "Ti", "Ti", "Ti", "Ti", "Ti", "Ti", "Ti", "Ti", "Ti", "Ti", "Ti", "Ti", "Ti", "Ti", "Ti", "Ti", "Ti", "Ti", "Ti", "Ti", "Ti", "Mg", "Ti", "Ti", "Ti", "Ti", "Ti", "Ti", "Ti", "Ti", "Ti", "Ti", "Ti", "Ti", "Ti", "Ti", "Ti", "Ti", "Ti", "Ti", "Ti", "Ti", "Ti", "Ti", "Ti", "Ti", "Ti", "Ti", "Ti", "Ti", "Ti", "Ti", "Ti", "Ti", "Ti", "Ti", "Ti", "Ti", "Ti", "Ti", "Ti", "Ti", "Ti", "Ti", "Ti", "Ti", "Ti", "Ti", "Ti", "Ti", "Ti", "Ti", "Ti", "Ti", "Ti", "Ti", "Ti", "Ti", "Ti", "Ti", "Ti", "Ti", "Ti", "Ti", "Ti", "Ti", "Ti", "Ti", "Ti", "Ti", "Ti", "Ti", "Ti", "Ti", "Ti", "Ti", "Ti", "Ti", "Ti", "Ti", "Ti", "Ti", "Ti", "Ti", "Ti", "Ti", "Ti", "Ti", "Ti", "Ti", "Ti"], "cell": [[9.2738, 0.0, 0.0], [0.0, 10.582654, 0.0], [2.086605, -4.938572, 19.524311]], "positions": [[8.27175, -0.007745, 15.129972], [10.490745, 6.111698, 14.911027], [7.601047, 2.850927, 15.842406], [10.34206, -1.559469, 15.533424], [7.990832, 5.670015, 16.441734], [10.248517, 1.181759, 16.429972], [7.947598, -2.051664, 17.199313], [10.092031, 4.059127, 16.883247], [7.906861, 0.757135, 17.986366], [10.288662, -3.693642, 17.650909], [7.829026, 3.638618, 18.562127], [10.221159, -0.897582, 18.393536], [7.942125, -4.104052, 19.282369], [10.199899, 2.027731, 19.097351], [1.175424, 3.609988, 0.4505], [3.438723, 9.782377, 0.238149], [1.157077, 6.614136, 1.174564], [3.562993, 2.032886, 0.974744], [1.099238, 9.390679, 1.89425], [3.465752, 4.933353, 1.583315], [1.283513, 1.650416, 2.659887], [3.446571, 7.755342, 2.375484], [1.139427, 4.496647, 3.193106], [3.391925, 0.027155, 3.087218], [1.076608, 7.245605, 4.027532], [3.799902, 2.81235, 3.73144], [0.907818, -0.399575, 4.624896], [3.262307, 5.799053, 4.443413], [9.230415, 2.620023, 14.122452], [3.211045, -2.699755, 14.461153], [8.827028, 5.311442, 13.448045], [1.936137, 0.811662, 13.734052], [9.510023, -2.417821, 12.812386], [2.118473, 3.765683, 13.114165], [9.109252, 0.415869, 12.163114], [2.173092, 6.49259, 12.130287], [9.149138, 3.346896, 11.396414], [2.368361, -1.23078, 11.782967], [9.130259, 6.114196, 10.539981], [2.16502, 1.681767, 11.027624], [9.250384, -1.634779, 10.11702], [2.248695, 4.465497, 10.162333], [9.158349, 1.276737, 9.392893], [2.152708, 7.371628, 9.428788], [9.24208, 4.066074, 8.538868], [2.272642, -0.371554, 9.015717], [9.027648, 6.962757, 7.772403], [2.254376, 2.394795, 8.157026], [9.239701, -0.751294, 7.421977], [2.281612, 5.328941, 7.377601], [9.29166, 1.974192, 6.429896], [1.88038, 8.163938, 6.73415], [9.401654, 4.879601, 5.869091], [2.578777, 0.42705, 6.096964], [8.223244, 8.41848, 5.10447], [2.220318, 3.13677, 5.467282], [3.627836, -0.011368, 15.135583], [5.851359, 6.116071, 14.91391], [2.966967, 2.851022, 15.848439], [5.71068, -1.551701, 15.531676], [3.351347, 5.66538, 16.444985], [5.596758, 1.187095, 16.431836], [3.317201, -2.041497, 17.189674], [5.459665, 4.063525, 16.884798], [3.268321, 0.750064, 18.020623], [5.64338, -3.693394, 17.652905], [3.190256, 3.640831, 18.553292], [5.590127, -0.885499, 18.401598], [3.304438, -4.106692, 19.302361], [5.569001, 2.036486, 19.097239], [5.809508, 3.665537, 0.472285], [8.074961, 9.775262, 0.234811], [5.792091, 6.567649, 1.172413], [8.172078, 2.014114, 0.992067], [5.732321, 9.391012, 1.87378], [8.101887, 4.91609, 1.570732], [5.90432, 1.625311, 2.647259], [8.060301, 7.747572, 2.35785], [5.782639, 4.52367, 3.122056], [8.020957, 2.9e-05, 3.075976], [5.718462, 7.311762, 4.041764], [8.311419, 2.755692, 3.702402], [5.541975, -0.376643, 4.64028], [7.771953, 5.751709, 4.439016], [4.593407, 2.62067, 14.125696], [7.844716, -2.694935, 14.456432], [4.192292, 5.311154, 13.445416], [6.574186, 0.809004, 13.736308], [4.871594, -2.416065, 12.812033], [6.755406, 3.763824, 13.115717], [4.471162, 0.417521, 12.167556], [6.804251, 6.491767, 12.135334], [4.507934, 3.345986, 11.398951], [7.0061, -1.230862, 11.784083], [4.495515, 6.110666, 10.531671], [6.80279, 1.678651, 11.032033], [4.614423, -1.629998, 10.122313], [6.882348, 4.45624, 10.171305], [4.521438, 1.278562, 9.398604], [6.783296, 7.370825, 9.435865], [4.596906, 4.055145, 8.529229], [6.908644, -0.369869, 9.013734], [4.389726, 6.965605, 7.751855], [6.901526, 2.396452, 8.161172], [4.601513, -0.76698, 7.435832], [6.921735, 5.307547, 7.412326], [4.662786, 1.943151, 6.477654], [6.532637, 8.150536, 6.748686], [4.811489, 4.902251, 5.844295], [7.227771, 0.414948, 6.092821], [3.558416, 8.467631, 5.100295], [6.800243, 3.092105, 5.427026]]}}, {"cell": "Σ13(31-40) tilt boundary with one Mg", "site": "in place of one Ti, 0.1 Å from site 17, 12 neighbours at 2.76–3.12 Å and the next at 3.97", "energy_from_the_grain_eV": 0.032, "k_mesh": [4, 3, 2], "energy_eV": -279900.4055576946, "stress_GPa": [[-3.3612, -0.0145, -0.2372], [-0.0145, -0.4965, 0.0115], [-0.2372, 0.0115, -1.0195]], "total_site_moment_bohr_magnetons": 0.0, "start_made_by": "relaxation in the learned potential PET-MAD", "start_angstrom": {"symbols": ["Ti", "Ti", "Ti", "Ti", "Mg", "Ti", "Ti", "Ti", "Ti", "Ti", "Ti", "Ti", "Ti", "Ti", "Ti", "Ti", "Ti", "Ti", "Ti", "Ti", "Ti", "Ti", "Ti", "Ti", "Ti", "Ti", "Ti", "Ti", "Ti", "Ti", "Ti", "Ti", "Ti", "Ti", "Ti", "Ti", "Ti", "Ti", "Ti", "Ti", "Ti", "Ti", "Ti", "Ti", "Ti", "Ti", "Ti", "Ti", "Ti", "Ti", "Ti", "Ti", "Ti", "Ti", "Ti", "Ti", "Ti", "Ti", "Ti", "Ti", "Ti", "Ti", "Ti", "Ti", "Ti", "Ti", "Ti", "Ti", "Ti", "Ti", "Ti", "Ti", "Ti", "Ti", "Ti", "Ti", "Ti", "Ti", "Ti", "Ti", "Ti", "Ti", "Ti", "Ti", "Ti", "Ti", "Ti", "Ti", "Ti", "Ti", "Ti", "Ti", "Ti", "Ti", "Ti", "Ti", "Ti", "Ti", "Ti", "Ti", "Ti", "Ti", "Ti", "Ti", "Ti", "Ti", "Ti", "Ti", "Ti", "Ti", "Ti", "Ti"], "cell": [[9.2738, 0.0, 0.0], [0.0, 10.582654, 0.0], [2.086605, -4.938572, 19.524311]], "positions": [[8.274804, 0.001415, 15.125113], [10.491011, 6.107147, 14.891816], [7.64655, 2.856378, 15.815497], [10.348335, -1.549504, 15.530123], [7.967258, 5.721102, 16.446959], [10.249844, 1.195236, 16.415525], [7.943681, -1.982592, 17.191674], [10.181576, 4.054255, 16.958394], [7.91394, 0.793624, 17.988863], [10.306246, -3.65987, 17.680687], [7.858963, 3.6724, 18.598508], [10.220516, -0.867887, 18.400001], [7.940557, -4.102717, 19.327546], [10.226189, 2.053605, 19.100427], [1.176568, 3.663098, 0.46302], [3.454488, 9.808047, 0.257256], [1.17816, 6.578917, 1.165504], [3.559781, 2.05696, 0.999259], [1.116494, 9.385246, 1.908634], [3.485955, 4.943508, 1.574444], [1.297446, 1.634227, 2.672894], [3.446147, 7.748851, 2.366937], [1.15116, 4.509823, 3.139755], [3.406055, 0.034843, 3.116495], [1.050342, 7.253905, 4.025924], [3.792935, 2.848241, 3.717292], [0.90614, -0.413937, 4.644771], [3.132868, 5.712481, 4.426159], [9.230282, 2.60838, 14.108694], [3.205932, -2.703539, 14.464185], [8.836058, 5.299052, 13.419212], [1.940218, 0.808391, 13.721114], [9.502045, -2.428766, 12.823902], [2.118458, 3.751755, 13.098165], [9.109231, 0.401237, 12.154453], [2.151205, 6.482193, 12.129731], [9.142134, 3.324957, 11.380683], [2.361232, -1.238806, 11.780216], [9.120867, 6.092228, 10.52555], [2.160913, 1.666021, 11.017999], [9.242747, -1.657443, 10.122119], [2.239606, 4.44947, 10.159839], [9.150279, 1.250101, 9.386033], [2.144371, 7.354492, 9.429842], [9.230403, 4.030724, 8.527388], [2.26305, -0.393214, 9.015538], [9.020843, 6.941444, 7.765392], [2.247782, 2.373038, 8.158638], [9.225204, -0.790075, 7.425154], [2.285836, 5.295853, 7.389939], [9.27434, 1.935429, 6.448808], [1.878619, 8.125688, 6.738454], [9.455039, 4.889367, 5.828572], [2.565451, 0.395024, 6.112129], [8.184314, 8.402133, 5.09683], [2.161745, 3.080397, 5.433994], [3.635869, 0.007688, 15.125406], [5.753833, 6.199599, 14.891036], [2.991684, 2.860544, 15.836908], [5.708212, -1.525633, 15.530291], [3.334579, 5.678439, 16.470046], [5.624663, 1.218971, 16.41514], [3.31201, -2.023607, 17.196709], [5.477763, 4.082453, 16.90806], [3.27909, 0.780124, 17.984303], [5.601837, -3.64876, 17.678608], [3.230819, 3.652058, 18.578534], [5.585118, -0.854373, 18.402453], [3.304856, -4.082472, 19.316598], [5.594255, 2.060169, 19.096618], [5.814731, 3.661745, 0.456628], [8.100385, 9.795537, 0.251906], [5.811953, 6.583763, 1.16895], [8.185402, 2.054989, 0.999921], [5.751675, 9.396508, 1.890999], [8.120389, 4.940058, 1.574201], [5.934761, 1.637519, 2.681726], [8.080738, 7.745406, 2.368097], [5.787483, 4.50894, 3.139953], [8.042432, 0.034132, 3.116753], [5.686528, 7.256603, 4.027112], [8.432903, 2.847331, 3.717829], [5.542214, -0.416362, 4.642259], [7.767372, 5.712775, 4.428131], [4.611597, 2.639084, 14.124606], [7.828232, -2.68033, 14.463367], [4.167429, 5.321821, 13.450034], [6.584939, 0.829432, 13.718041], [4.864952, -2.408152, 12.810294], [6.752446, 3.781435, 13.085866], [4.465995, 0.420374, 12.158268], [6.808325, 6.505554, 12.136758], [4.505995, 3.335065, 11.389449], [6.999816, -1.226983, 11.782759], [4.48783, 6.097423, 10.538277], [6.796756, 1.674735, 11.020291], [4.606021, -1.646557, 10.119095], [6.876773, 4.452522, 10.161536], [4.513623, 1.256438, 9.388674], [6.778067, 7.358228, 9.429782], [4.593097, 4.035757, 8.532427], [6.901043, -0.389711, 9.015199], [4.384562, 6.941787, 7.768239], [6.883618, 2.375049, 8.158552], [4.58931, -0.786617, 7.425536], [6.922508, 5.296805, 7.393266], [4.637451, 1.938331, 6.447937], [6.515624, 8.126463, 6.73879], [4.819169, 4.890795, 5.82989], [7.202009, 0.395075, 6.110618], [3.544725, 8.402061, 5.097542], [6.800831, 3.08214, 5.434905]]}, "relaxed_by_dft_angstrom": {"symbols": ["Ti", "Ti", "Ti", "Ti", "Mg", "Ti", "Ti", "Ti", "Ti", "Ti", "Ti", "Ti", "Ti", "Ti", "Ti", "Ti", "Ti", "Ti", "Ti", "Ti", "Ti", "Ti", "Ti", "Ti", "Ti", "Ti", "Ti", "Ti", "Ti", "Ti", "Ti", "Ti", "Ti", "Ti", "Ti", "Ti", "Ti", "Ti", "Ti", "Ti", "Ti", "Ti", "Ti", "Ti", "Ti", "Ti", "Ti", "Ti", "Ti", "Ti", "Ti", "Ti", "Ti", "Ti", "Ti", "Ti", "Ti", "Ti", "Ti", "Ti", "Ti", "Ti", "Ti", "Ti", "Ti", "Ti", "Ti", "Ti", "Ti", "Ti", "Ti", "Ti", "Ti", "Ti", "Ti", "Ti", "Ti", "Ti", "Ti", "Ti", "Ti", "Ti", "Ti", "Ti", "Ti", "Ti", "Ti", "Ti", "Ti", "Ti", "Ti", "Ti", "Ti", "Ti", "Ti", "Ti", "Ti", "Ti", "Ti", "Ti", "Ti", "Ti", "Ti", "Ti", "Ti", "Ti", "Ti", "Ti", "Ti", "Ti", "Ti", "Ti"], "cell": [[9.2738, 0.0, 0.0], [0.0, 10.582654, 0.0], [2.086605, -4.938572, 19.524311]], "positions": [[8.260124, -0.002358, 15.131203], [10.518978, 6.11263, 14.895092], [7.644812, 2.812525, 15.832404], [10.349515, -1.549858, 15.527048], [8.000972, 5.673017, 16.376865], [10.253674, 1.193182, 16.411482], [7.943944, -2.000719, 17.176842], [10.169874, 4.047019, 16.951634], [7.919345, 0.777524, 17.987031], [10.306516, -3.679306, 17.675577], [7.860158, 3.680394, 18.598325], [10.236719, -0.8801, 18.38567], [7.957492, -4.109101, 19.339407], [10.234519, 2.040449, 19.095788], [1.185503, 3.660136, 0.466649], [3.44802, 9.795104, 0.272253], [1.185374, 6.583751, 1.166367], [3.566583, 2.056399, 0.998369], [1.119342, 9.386564, 1.924305], [3.495302, 4.937923, 1.567296], [1.300035, 1.630688, 2.662439], [3.451448, 7.74169, 2.369168], [1.154683, 4.514329, 3.138534], [3.407716, 0.03346, 3.11995], [1.051947, 7.254437, 4.038559], [3.788477, 2.847398, 3.714786], [0.902931, -0.401131, 4.651153], [3.128498, 5.711364, 4.43002], [9.23009, 2.60725, 14.116114], [3.187094, -2.673246, 14.441064], [8.856106, 5.304624, 13.40048], [1.94168, 0.815698, 13.713164], [9.49978, -2.424666, 12.816582], [2.113689, 3.756633, 13.099744], [9.09553, 0.404673, 12.154843], [2.15962, 6.492499, 12.132249], [9.132986, 3.321363, 11.388567], [2.346258, -1.229598, 11.760955], [9.114046, 6.098111, 10.528173], [2.148485, 1.670365, 11.013806], [9.230279, -1.652489, 10.11558], [2.232524, 4.447445, 10.164532], [9.138936, 1.253559, 9.389521], [2.13851, 7.357, 9.429887], [9.223865, 4.037162, 8.532436], [2.254296, -0.388368, 9.008075], [9.021394, 6.944883, 7.765069], [2.243078, 2.379246, 8.159568], [9.216003, -0.781308, 7.420387], [2.283713, 5.299012, 7.395239], [9.272355, 1.944457, 6.453342], [1.886712, 8.130389, 6.747216], [9.453742, 4.891768, 5.830231], [2.566978, 0.400016, 6.109277], [8.181035, 8.404414, 5.093845], [2.158849, 3.083052, 5.433798], [3.612293, 0.013117, 15.150495], [5.741182, 6.230782, 14.898108], [2.9779, 2.865709, 15.841578], [5.699378, -1.521312, 15.514288], [3.35151, 5.675339, 16.483149], [5.613335, 1.212131, 16.421645], [3.323884, -2.052949, 17.189398], [5.476099, 4.070991, 16.899629], [3.282981, 0.771502, 17.994794], [5.657269, -3.67415, 17.667713], [3.233616, 3.64507, 18.584124], [5.590252, -0.86356, 18.3986], [3.322698, -4.080687, 19.303235], [5.604896, 2.047626, 19.096372], [5.826526, 3.657944, 0.452079], [8.125399, 9.784731, 0.274178], [5.820528, 6.58167, 1.167992], [8.20319, 2.049172, 1.001612], [5.755503, 9.390023, 1.903496], [8.130415, 4.932876, 1.564642], [5.939538, 1.644777, 2.680738], [8.089173, 7.736553, 2.370348], [5.792453, 4.51127, 3.134982], [8.041711, 0.033446, 3.124269], [5.687587, 7.259014, 4.032089], [8.433398, 2.846303, 3.715277], [5.536619, -0.405628, 4.648388], [7.764164, 5.711912, 4.428128], [4.6156, 2.643927, 14.141095], [7.816014, -2.671305, 14.43721], [4.179701, 5.326629, 13.445018], [6.577188, 0.831346, 13.715398], [4.852926, -2.40245, 12.801509], [6.751644, 3.802075, 13.108276], [4.449776, 0.415594, 12.164996], [6.813171, 6.520142, 12.132484], [4.495206, 3.333203, 11.406274], [6.99042, -1.223894, 11.78133], [4.476281, 6.099093, 10.539028], [6.782319, 1.679895, 11.025549], [4.596506, -1.644556, 10.114663], [6.867125, 4.456234, 10.171944], [4.50367, 1.260719, 9.39271], [6.771554, 7.357363, 9.433621], [4.588364, 4.040227, 8.53677], [6.890856, -0.384042, 9.015406], [4.386553, 6.944683, 7.769158], [6.878363, 2.379688, 8.16377], [4.582892, -0.777468, 7.421531], [6.919284, 5.300031, 7.395239], [4.636148, 1.949131, 6.450008], [6.521042, 8.132006, 6.745906], [4.817641, 4.893589, 5.829097], [7.201554, 0.399523, 6.110037], [3.543886, 8.403692, 5.095582], [6.799196, 3.084399, 5.434311]]}}, {"cell": "clean (10-11) twin boundary", "k_mesh": [4, 6, 1], "energy_eV": -210366.14538684112, "stress_GPa": [[1.9174, 0.0083, -0.1148], [0.0083, -0.379, 0.297], [-0.1148, 0.297, -0.4918]], "total_site_moment_bohr_magnetons": 0.0, "start_made_by": "relaxation in the learned potential PET-MAD", "start_angstrom": {"symbols": ["Ti", "Ti", "Ti", "Ti", "Ti", "Ti", "Ti", "Ti", "Ti", "Ti", "Ti", "Ti", "Ti", "Ti", "Ti", "Ti", "Ti", "Ti", "Ti", "Ti", "Ti", "Ti", "Ti", "Ti", "Ti", "Ti", "Ti", "Ti", "Ti", "Ti", "Ti", "Ti", "Ti", "Ti", "Ti", "Ti", "Ti", "Ti", "Ti", "Ti", "Ti", "Ti", "Ti", "Ti", "Ti", "Ti", "Ti", "Ti", "Ti", "Ti", "Ti", "Ti", "Ti", "Ti", "Ti", "Ti", "Ti", "Ti", "Ti", "Ti", "Ti", "Ti", "Ti", "Ti", "Ti", "Ti", "Ti", "Ti", "Ti", "Ti", "Ti", "Ti", "Ti", "Ti", "Ti", "Ti", "Ti", "Ti", "Ti", "Ti", "Ti", "Ti", "Ti", "Ti"], "cell": [[8.8053, -0.0, 0.0], [-1.46755, 5.287906, 0.0], [-0.073378, 0.969449, 31.313173]], "positions": [[3.486124, 5.436102, 23.640529], [3.490704, 1.723911, 25.576501], [2.013436, 4.234139, 25.853377], [0.542851, 2.951038, 27.968863], [3.483304, 5.728514, 27.950425], [2.016021, 4.259084, 30.094539], [0.551189, 1.717879, 30.318815], [3.560421, 4.540173, 1.024664], [2.095589, 1.998968, 1.24894], [0.628306, 0.529538, 3.393053], [3.568759, 3.307015, 3.374616], [2.098174, 2.023913, 5.490102], [3.556006, 4.534141, 5.766978], [0.625486, 0.82195, 7.702949], [2.029194, 2.969499, 23.308551], [0.556047, 1.35005, 21.420337], [3.504996, 4.187497, 21.060325], [2.030999, 2.549173, 19.199311], [2.048123, 5.394744, 18.825165], [3.50841, 3.748591, 16.974285], [2.059592, 1.309107, 16.595718], [2.052018, 4.948945, 14.74776], [0.6032, 2.509461, 14.369194], [2.063487, 0.863308, 12.518314], [2.080611, 3.708879, 12.144168], [0.606614, 2.070555, 10.283154], [3.555563, 4.908002, 9.923141], [2.082416, 3.288553, 8.034928], [6.421224, 5.436102, 23.640529], [6.425804, 1.723911, 25.576501], [4.948536, 4.234139, 25.853377], [3.477951, 2.951038, 27.968863], [6.418404, 5.728514, 27.950425], [4.951121, 4.259084, 30.094539], [3.486289, 1.717879, 30.318815], [6.495521, 4.540173, 1.024664], [5.030689, 1.998968, 1.24894], [3.563406, 0.529538, 3.393053], [6.503859, 3.307015, 3.374616], [5.033274, 2.023913, 5.490102], [6.491106, 4.534141, 5.766978], [3.560586, 0.82195, 7.702949], [4.964294, 2.969499, 23.308551], [3.491147, 1.35005, 21.420337], [6.440096, 4.187497, 21.060325], [4.966099, 2.549173, 19.199311], [4.983223, 5.394744, 18.825165], [6.44351, 3.748591, 16.974285], [4.994692, 1.309107, 16.595718], [4.987118, 4.948945, 14.74776], [3.5383, 2.509461, 14.369194], [4.998587, 0.863308, 12.518314], [5.015711, 3.708879, 12.144168], [3.541714, 2.070555, 10.283154], [6.490663, 4.908002, 9.923141], [5.017516, 3.288553, 8.034928], [0.551024, 5.436102, 23.640529], [0.555604, 1.723911, 25.576501], [-0.921664, 4.234139, 25.853377], [6.413051, 2.951038, 27.968863], [0.548204, 5.728514, 27.950425], [-0.919079, 4.259084, 30.094539], [6.421389, 1.717879, 30.318815], [0.625321, 4.540173, 1.024664], [7.965789, 1.998968, 1.24894], [6.498506, 0.529538, 3.393053], [0.633659, 3.307015, 3.374616], [7.968374, 2.023913, 5.490102], [0.620906, 4.534141, 5.766978], [6.495686, 0.82195, 7.702949], [7.899394, 2.969499, 23.308551], [6.426247, 1.35005, 21.420337], [0.569896, 4.187497, 21.060325], [7.901199, 2.549173, 19.199311], [-0.886977, 5.394744, 18.825165], [0.57331, 3.748591, 16.974285], [7.929792, 1.309107, 16.595718], [-0.883082, 4.948945, 14.74776], [6.4734, 2.509461, 14.369194], [7.933687, 0.863308, 12.518314], [-0.854489, 3.708879, 12.144168], [6.476814, 2.070555, 10.283154], [0.620463, 4.908002, 9.923141], [-0.852684, 3.288553, 8.034928]]}, "relaxed_by_dft_angstrom": {"symbols": ["Ti", "Ti", "Ti", "Ti", "Ti", "Ti", "Ti", "Ti", "Ti", "Ti", "Ti", "Ti", "Ti", "Ti", "Ti", "Ti", "Ti", "Ti", "Ti", "Ti", "Ti", "Ti", "Ti", "Ti", "Ti", "Ti", "Ti", "Ti", "Ti", "Ti", "Ti", "Ti", "Ti", "Ti", "Ti", "Ti", "Ti", "Ti", "Ti", "Ti", "Ti", "Ti", "Ti", "Ti", "Ti", "Ti", "Ti", "Ti", "Ti", "Ti", "Ti", "Ti", "Ti", "Ti", "Ti", "Ti", "Ti", "Ti", "Ti", "Ti", "Ti", "Ti", "Ti", "Ti", "Ti", "Ti", "Ti", "Ti", "Ti", "Ti", "Ti", "Ti", "Ti", "Ti", "Ti", "Ti", "Ti", "Ti", "Ti", "Ti", "Ti", "Ti", "Ti", "Ti"], "cell": [[8.8053, 0.0, 0.0], [-1.46755, 5.287906, 0.0], [-0.073378, 0.969449, 31.313173]], "positions": [[3.495286, 5.414456, 23.63594], [3.494652, 1.707471, 25.536297], [2.023453, 4.215751, 25.852533], [0.554068, 2.956346, 27.962268], [3.489871, 5.748814, 27.931642], [2.02027, 4.261156, 30.074581], [0.552258, 1.728696, 30.354635], [3.559352, 4.529356, 0.988843], [2.09134, 1.996896, 1.268897], [0.621739, 0.509238, 3.411836], [3.557542, 3.301706, 3.381211], [2.088157, 2.042301, 5.490946], [3.552058, 4.550581, 5.807181], [0.616324, 0.843596, 7.707539], [2.031868, 2.946477, 23.2965], [0.565775, 1.336462, 21.414758], [3.506016, 4.17412, 21.056302], [2.039961, 2.541914, 19.194436], [2.046486, 5.387071, 18.822816], [3.515363, 3.746804, 16.9704], [2.055124, 1.305577, 16.597514], [2.056486, 4.952475, 14.745965], [0.596247, 2.511248, 14.373079], [2.065124, 0.870981, 12.520663], [2.071649, 3.716138, 12.149042], [0.605594, 2.083932, 10.287177], [3.545835, 4.92159, 9.92872], [2.079742, 3.311575, 8.046978], [6.430386, 5.414456, 23.63594], [6.429752, 1.707471, 25.536297], [4.958553, 4.215751, 25.852533], [3.489168, 2.956346, 27.962268], [6.424971, 5.748814, 27.931642], [4.95537, 4.261156, 30.074581], [3.487358, 1.728696, 30.354635], [6.494452, 4.529356, 0.988843], [5.02644, 1.996896, 1.268897], [3.556839, 0.509238, 3.411836], [6.492642, 3.301706, 3.381211], [5.023257, 2.042301, 5.490946], [6.487158, 4.550581, 5.807181], [3.551424, 0.843596, 7.707539], [4.966968, 2.946477, 23.2965], [3.500875, 1.336462, 21.414758], [6.441116, 4.17412, 21.056302], [4.975061, 2.541914, 19.194436], [4.981586, 5.387071, 18.822816], [6.450463, 3.746804, 16.9704], [4.990224, 1.305577, 16.597514], [4.991586, 4.952475, 14.745965], [3.531347, 2.511248, 14.373079], [5.000224, 0.870981, 12.520663], [5.006749, 3.716138, 12.149042], [3.540694, 2.083932, 10.287177], [6.480935, 4.92159, 9.92872], [5.014842, 3.311575, 8.046978], [0.560186, 5.414456, 23.63594], [0.559552, 1.707471, 25.536297], [-0.911647, 4.215751, 25.852533], [6.424268, 2.956346, 27.962268], [0.554771, 5.748814, 27.931642], [-0.91483, 4.261156, 30.074581], [6.422458, 1.728696, 30.354635], [0.624252, 4.529356, 0.988843], [7.96154, 1.996896, 1.268897], [6.491939, 0.509238, 3.411836], [0.622442, 3.301706, 3.381211], [7.958357, 2.042301, 5.490946], [0.616958, 4.550581, 5.807181], [6.486524, 0.843596, 7.707539], [7.902068, 2.946477, 23.2965], [6.435975, 1.336462, 21.414758], [0.570916, 4.17412, 21.056302], [7.910161, 2.541914, 19.194436], [-0.888614, 5.387071, 18.822816], [0.580263, 3.746804, 16.9704], [7.925324, 1.305577, 16.597514], [-0.878614, 4.952475, 14.745965], [6.466447, 2.511248, 14.373079], [7.935324, 0.870981, 12.520663], [-0.863451, 3.716138, 12.149042], [6.475794, 2.083932, 10.287177], [0.610735, 4.92159, 9.92872], [-0.855358, 3.311575, 8.046978]]}}, {"cell": "(10-11) twin boundary with one Mg", "site": "in place of one Ti, 0.0 Å from site 6, with like sites only 2.94 Å apart, 12 neighbours at 2.83–3.01 Å and the next at 4.06", "energy_from_the_grain_eV": -0.078, "k_mesh": [4, 6, 1], "energy_eV": -209787.74899984582, "stress_GPa": [[1.5978, 0.0234, -0.0915], [0.0234, -0.5571, 0.3453], [-0.0915, 0.3453, -0.6471]], "total_site_moment_bohr_magnetons": 0.0, "start_made_by": "relaxation in the learned potential PET-MAD", "start_angstrom": {"symbols": ["Ti", "Ti", "Ti", "Ti", "Ti", "Ti", "Ti", "Ti", "Ti", "Ti", "Ti", "Ti", "Ti", "Ti", "Ti", "Ti", "Ti", "Ti", "Ti", "Ti", "Ti", "Ti", "Ti", "Ti", "Ti", "Ti", "Ti", "Ti", "Ti", "Ti", "Ti", "Ti", "Ti", "Ti", "Ti", "Ti", "Ti", "Ti", "Ti", "Ti", "Ti", "Ti", "Ti", "Ti", "Ti", "Ti", "Ti", "Ti", "Ti", "Ti", "Ti", "Ti", "Ti", "Ti", "Ti", "Ti", "Ti", "Ti", "Ti", "Ti", "Ti", "Ti", "Ti", "Ti", "Ti", "Ti", "Ti", "Mg", "Ti", "Ti", "Ti", "Ti", "Ti", "Ti", "Ti", "Ti", "Ti", "Ti", "Ti", "Ti", "Ti", "Ti", "Ti", "Ti"], "cell": [[8.8053, 0.0, 0.0], [-1.46755, 5.287906, 0.0], [-0.073378, 0.969449, 31.313173]], "positions": [[3.499086, 5.42007, 23.640798], [3.495959, 1.713247, 25.536057], [2.025591, 4.22245, 25.854005], [0.555005, 2.962574, 27.958202], [3.497588, 5.753991, 27.929939], [2.028929, 4.263309, 30.06913], [0.55882, 1.735127, 30.346232], [3.562088, 4.530257, 1.003418], [2.092612, 1.99755, 1.266827], [0.647775, 0.463789, 3.407484], [3.558387, 3.285703, 3.399361], [2.118829, 2.026274, 5.521782], [3.561667, 4.527041, 5.823591], [0.662656, 0.795587, 7.695373], [2.035089, 2.951994, 23.299385], [0.568904, 1.342556, 21.420404], [3.507961, 4.179748, 21.060038], [2.042308, 2.546759, 19.20093], [2.047836, 5.39253, 18.82722], [3.517581, 3.751071, 16.979841], [2.05429, 1.31091, 16.603169], [2.056838, 4.954775, 14.760719], [0.593678, 2.515729, 14.380734], [2.065336, 0.870408, 12.54027], [2.071771, 3.715515, 12.165508], [0.6113, 2.080912, 10.29664], [3.551446, 4.924162, 9.95823], [2.076615, 3.311866, 8.077102], [6.432694, 5.420808, 23.639773], [6.434215, 1.711627, 25.54104], [4.963157, 4.220141, 25.854204], [3.490106, 2.961421, 27.962309], [6.431317, 5.754478, 27.936078], [4.957899, 4.265995, 30.072451], [3.497754, 1.735244, 30.353324], [6.502458, 4.534612, 0.979565], [5.028006, 1.996453, 1.268708], [3.563919, 0.497342, 3.404797], [6.484271, 3.346915, 3.378262], [5.001946, 2.013155, 5.522005], [6.460359, 4.490843, 5.854216], [3.55373, 0.841976, 7.728753], [4.97139, 2.951812, 23.29878], [3.503991, 1.342247, 21.419688], [6.44352, 4.180109, 21.061045], [4.977637, 2.546854, 19.201142], [4.982826, 5.392504, 18.828738], [6.45201, 3.750734, 16.977696], [4.991509, 1.310992, 16.604213], [4.994827, 4.956175, 14.755822], [3.531914, 2.516013, 14.383142], [5.001324, 0.873856, 12.539456], [5.010529, 3.722684, 12.160272], [3.542112, 2.077061, 10.315084], [6.480579, 4.940065, 9.909548], [5.005315, 3.317996, 8.055986], [0.563227, 5.419889, 23.638366], [0.563767, 1.712847, 25.536009], [-0.908451, 4.221876, 25.854194], [6.424605, 2.961416, 27.96534], [0.560139, 5.754116, 27.936358], [-0.911351, 4.263796, 30.070437], [6.420833, 1.732185, 30.36006], [0.628627, 4.527127, 0.978048], [7.971193, 2.010133, 1.286341], [6.475002, 0.489606, 3.373106], [0.630273, 3.312844, 3.347743], [7.965865, 2.009927, 5.473066], [0.638454, 4.560305, 5.809567], [6.439043, 0.847017, 7.714985], [7.904039, 2.952387, 23.298714], [6.438519, 1.341683, 21.419477], [0.573747, 4.180479, 21.059345], [7.912054, 2.546756, 19.201724], [-0.887429, 5.392749, 18.829412], [0.579999, 3.751326, 16.978725], [7.925933, 1.310398, 16.607104], [-0.88132, 4.956249, 14.753207], [6.469894, 2.515198, 14.38144], [7.93446, 0.873945, 12.520834], [-0.86597, 3.720582, 12.152201], [6.468293, 2.090748, 10.295398], [0.607169, 4.91562, 9.948744], [-0.843385, 3.316623, 8.08953]]}, "relaxed_by_dft_angstrom": {"symbols": ["Ti", "Ti", "Ti", "Ti", "Ti", "Ti", "Ti", "Ti", "Ti", "Ti", "Ti", "Ti", "Ti", "Ti", "Ti", "Ti", "Ti", "Ti", "Ti", "Ti", "Ti", "Ti", "Ti", "Ti", "Ti", "Ti", "Ti", "Ti", "Ti", "Ti", "Ti", "Ti", "Ti", "Ti", "Ti", "Ti", "Ti", "Ti", "Ti", "Ti", "Ti", "Ti", "Ti", "Ti", "Ti", "Ti", "Ti", "Ti", "Ti", "Ti", "Ti", "Ti", "Ti", "Ti", "Ti", "Ti", "Ti", "Ti", "Ti", "Ti", "Ti", "Ti", "Ti", "Ti", "Ti", "Ti", "Ti", "Mg", "Ti", "Ti", "Ti", "Ti", "Ti", "Ti", "Ti", "Ti", "Ti", "Ti", "Ti", "Ti", "Ti", "Ti", "Ti", "Ti"], "cell": [[8.8053, 0.0, 0.0], [-1.46755, 5.287906, 0.0], [-0.073378, 0.969449, 31.313173]], "positions": [[3.502736, 5.414115, 23.641308], [3.500238, 1.709578, 25.536484], [2.030114, 4.21677, 25.854497], [0.562974, 2.95858, 27.956606], [3.496001, 5.751026, 27.93197], [2.02907, 4.268297, 30.071684], [0.556929, 1.736883, 30.342901], [3.559188, 4.536661, 0.9979], [2.093756, 2.015979, 1.266278], [0.644899, 0.478176, 3.385242], [3.561642, 3.304512, 3.405357], [2.10561, 2.025472, 5.518667], [3.555337, 4.505481, 5.841405], [0.650025, 0.769712, 7.692001], [2.038805, 2.94565, 23.299574], [0.57178, 1.334946, 21.421656], [3.511451, 4.173719, 21.061235], [2.045408, 2.542535, 19.201991], [2.050235, 5.388467, 18.830381], [3.517616, 3.749803, 16.980295], [2.056044, 1.309308, 16.60574], [2.059814, 4.956492, 14.758893], [0.592288, 2.519832, 14.386901], [2.057352, 0.878249, 12.539021], [2.066829, 3.725614, 12.160809], [0.609134, 2.090329, 10.290657], [3.543177, 4.920736, 9.950488], [2.063803, 3.311014, 8.084896], [6.436521, 5.41339, 23.641171], [6.436708, 1.710532, 25.538717], [4.965722, 4.217301, 25.855823], [3.496608, 2.959556, 27.95937], [6.431536, 5.753074, 27.934846], [4.961978, 4.273154, 30.07088], [3.499787, 1.740691, 30.349048], [6.506703, 4.54121, 0.976715], [5.022852, 2.014417, 1.263535], [3.5574, 0.499494, 3.403652], [6.483124, 3.358599, 3.3811], [5.013054, 2.002791, 5.516964], [6.428369, 4.490133, 5.846169], [3.546775, 0.841487, 7.727174], [4.973535, 2.945746, 23.299824], [3.506816, 1.335085, 21.420754], [6.446937, 4.173161, 21.062077], [4.980731, 2.54202, 19.202697], [4.985817, 5.387485, 18.829846], [6.455678, 3.748836, 16.978669], [4.991267, 1.310518, 16.606993], [4.991968, 4.957115, 14.760354], [3.530587, 2.515957, 14.384702], [4.998204, 0.880809, 12.533076], [5.002248, 3.730357, 12.163661], [3.542805, 2.081688, 10.318525], [6.477516, 4.942869, 9.930633], [4.99682, 3.327439, 8.069024], [0.567474, 5.413301, 23.639463], [0.567334, 1.708642, 25.535331], [-0.903589, 4.216236, 25.857122], [6.430403, 2.958277, 27.96377], [0.561721, 5.750429, 27.938359], [-0.907718, 4.267167, 30.067203], [6.421832, 1.741048, 30.360738], [0.633232, 4.544237, 0.976358], [7.977929, 2.020969, 1.263937], [6.480632, 0.509167, 3.325781], [0.633257, 3.313547, 3.344157], [7.962602, 2.008609, 5.468578], [0.64688, 4.538481, 5.794175], [6.443187, 0.854593, 7.738999], [7.908171, 2.945523, 23.300724], [6.442542, 1.334689, 21.420267], [0.576325, 4.173113, 21.060582], [7.914448, 2.542401, 19.202412], [-0.885441, 5.388455, 18.831121], [0.58273, 3.749686, 16.982032], [7.9272, 1.308329, 16.60779], [-0.87984, 4.95879, 14.753746], [6.467356, 2.517327, 14.381201], [7.939417, 0.877415, 12.531522], [-0.863663, 3.718289, 12.15539], [6.456615, 2.101429, 10.313798], [0.600963, 4.923903, 9.951871], [-0.847836, 3.286941, 8.100697]]}}, {"cell": "(10-11) twin boundary with one Mg", "site": "in place of one Ti, 0.0 Å from site 1, with like sites only 2.94 Å apart, 13 neighbours at 2.85–3.14 Å and the next at 4.06", "energy_from_the_grain_eV": -0.04, "k_mesh": [4, 6, 1], "energy_eV": -209787.71124679444, "stress_GPa": [[1.5696, 0.0328, -0.1106], [0.0328, -0.7023, 0.2927], [-0.1106, 0.2927, -0.5957]], "total_site_moment_bohr_magnetons": 0.0, "start_made_by": "relaxation in the learned potential PET-MAD", "start_angstrom": {"symbols": ["Ti", "Ti", "Ti", "Ti", "Ti", "Ti", "Ti", "Ti", "Ti", "Ti", "Ti", "Ti", "Ti", "Ti", "Ti", "Ti", "Ti", "Ti", "Ti", "Ti", "Ti", "Ti", "Ti", "Ti", "Ti", "Ti", "Ti", "Ti", "Ti", "Ti", "Ti", "Ti", "Ti", "Ti", "Ti", "Ti", "Ti", "Ti", "Ti", "Ti", "Ti", "Ti", "Ti", "Ti", "Ti", "Ti", "Ti", "Ti", "Ti", "Ti", "Ti", "Ti", "Ti", "Ti", "Ti", "Ti", "Ti", "Ti", "Ti", "Ti", "Mg", "Ti", "Ti", "Ti", "Ti", "Ti", "Ti", "Ti", "Ti", "Ti", "Ti", "Ti", "Ti", "Ti", "Ti", "Ti", "Ti", "Ti", "Ti", "Ti", "Ti", "Ti", "Ti", "Ti"], "cell": [[8.8053, 0.0, 0.0], [-1.46755, 5.287906, 0.0], [-0.073378, 0.969449, 31.313173]], "positions": [[3.504333, 5.41685, 23.634377], [3.486017, 1.727822, 25.481221], [2.042661, 4.190171, 25.88747], [0.514017, 2.933095, 27.958952], [3.566858, 5.727954, 27.935496], [2.04341, 4.220613, 30.036308], [0.557268, 1.794238, 30.400805], [3.57099, 4.531802, 1.006363], [2.102944, 1.986262, 1.273012], [0.627979, 0.507687, 3.429828], [3.555462, 3.300255, 3.397369], [2.090533, 2.04156, 5.501763], [3.553871, 4.548694, 5.820058], [0.620053, 0.843729, 7.718809], [2.040343, 2.943118, 23.301872], [0.569036, 1.337784, 21.417999], [3.506244, 4.175003, 21.052392], [2.042307, 2.541491, 19.198028], [2.04899, 5.38805, 18.825191], [3.515877, 3.747745, 16.97277], [2.056606, 1.306976, 16.599779], [2.056974, 4.953475, 14.750677], [0.598236, 2.512784, 14.377109], [2.066683, 0.871657, 12.527736], [2.073886, 3.717709, 12.155074], [0.607031, 2.084589, 10.296771], [3.54778, 4.923382, 9.936887], [2.081599, 3.311444, 8.057825], [6.428177, 5.426529, 23.626061], [6.437084, 1.694188, 25.550523], [4.961589, 4.208783, 25.833248], [3.525687, 2.98054, 27.965334], [6.367967, 5.720406, 27.938605], [4.957328, 4.251483, 30.105347], [3.489739, 1.74628, 30.420912], [6.496753, 4.536262, 1.00952], [5.03974, 1.993229, 1.299796], [3.563087, 0.506503, 3.423174], [6.494188, 3.307112, 3.403021], [5.023695, 2.041096, 5.502425], [6.490831, 4.549007, 5.826444], [3.553628, 0.843874, 7.718278], [4.981162, 2.94697, 23.278869], [3.502987, 1.336762, 21.421986], [6.444614, 4.180797, 21.046627], [4.974884, 2.542807, 19.195296], [4.981638, 5.389409, 18.816935], [6.452401, 3.746242, 16.973424], [4.990258, 1.307685, 16.598654], [4.992872, 4.952503, 14.751142], [3.532429, 2.512832, 14.376894], [5.00168, 0.871614, 12.528074], [5.008577, 3.717709, 12.15469], [3.541795, 2.084798, 10.295625], [6.483136, 4.922876, 9.935683], [5.015909, 3.310904, 8.058682], [0.558007, 5.394392, 23.642837], [0.566125, 1.772016, 25.493626], [-0.927113, 4.216512, 25.848704], [6.423804, 2.95487, 27.96823], [0.554776, 5.801196, 27.938224], [-0.931969, 4.252807, 30.083139], [6.429421, 1.715363, 30.355249], [0.622608, 4.503348, 0.984011], [7.948469, 2.000954, 1.284397], [6.49657, 0.50764, 3.434364], [0.623591, 3.304229, 3.393592], [7.963765, 2.041189, 5.503278], [0.619075, 4.550097, 5.816532], [6.487834, 0.844938, 7.717166], [7.885878, 2.956189, 23.289452], [6.436963, 1.335956, 21.403858], [0.573815, 4.176908, 21.051397], [7.913859, 2.542126, 19.195124], [-0.886318, 5.389321, 18.82308], [0.582112, 3.74811, 16.974032], [7.927355, 1.307603, 16.598348], [-0.87712, 4.953202, 14.751305], [6.46811, 2.512814, 14.376777], [7.936319, 0.871463, 12.527285], [-0.861902, 3.717287, 12.155052], [6.477768, 2.084565, 10.295801], [0.612872, 4.922479, 9.937354], [-0.852018, 3.311125, 8.058545]]}, "relaxed_by_dft_angstrom": {"symbols": ["Ti", "Ti", "Ti", "Ti", "Ti", "Ti", "Ti", "Ti", "Ti", "Ti", "Ti", "Ti", "Ti", "Ti", "Ti", "Ti", "Ti", "Ti", "Ti", "Ti", "Ti", "Ti", "Ti", "Ti", "Ti", "Ti", "Ti", "Ti", "Ti", "Ti", "Ti", "Ti", "Ti", "Ti", "Ti", "Ti", "Ti", "Ti", "Ti", "Ti", "Ti", "Ti", "Ti", "Ti", "Ti", "Ti", "Ti", "Ti", "Ti", "Ti", "Ti", "Ti", "Ti", "Ti", "Ti", "Ti", "Ti", "Ti", "Ti", "Ti", "Mg", "Ti", "Ti", "Ti", "Ti", "Ti", "Ti", "Ti", "Ti", "Ti", "Ti", "Ti", "Ti", "Ti", "Ti", "Ti", "Ti", "Ti", "Ti", "Ti", "Ti", "Ti", "Ti", "Ti"], "cell": [[8.8053, 0.0, 0.0], [-1.46755, 5.287906, 0.0], [-0.073378, 0.969449, 31.313173]], "positions": [[3.502476, 5.410451, 23.624834], [3.497928, 1.71682, 25.510474], [2.064181, 4.188893, 25.879575], [0.544941, 2.910138, 27.961407], [3.533989, 5.741389, 27.94032], [2.06299, 4.226752, 30.059403], [0.544945, 1.796171, 30.380639], [3.560612, 4.526807, 1.008028], [2.101278, 1.994853, 1.278172], [0.621619, 0.516087, 3.430273], [3.553906, 3.303219, 3.39298], [2.086787, 2.049842, 5.498286], [3.550694, 4.556258, 5.819704], [0.615852, 0.850522, 7.714407], [2.047151, 2.940125, 23.301117], [0.57077, 1.334868, 21.413271], [3.506077, 4.163389, 21.052973], [2.042475, 2.534875, 19.19637], [2.052411, 5.381959, 18.824897], [3.518609, 3.745016, 16.974514], [2.056609, 1.30527, 16.599329], [2.057502, 4.954071, 14.749957], [0.596092, 2.513376, 14.377473], [2.065112, 0.876045, 12.526415], [2.070507, 3.721583, 12.154317], [0.603961, 2.090586, 10.294775], [3.54453, 4.929391, 9.934797], [2.077605, 3.318702, 8.056107], [6.447093, 5.406921, 23.635106], [6.439056, 1.710714, 25.534256], [4.959762, 4.199876, 25.849127], [3.523028, 2.980529, 27.966285], [6.384597, 5.728035, 27.942959], [4.953908, 4.251027, 30.0878], [3.495109, 1.737234, 30.384508], [6.506373, 4.520959, 1.001026], [5.025391, 2.004187, 1.286844], [3.559052, 0.512224, 3.4315], [6.493772, 3.308675, 3.393635], [5.021875, 2.049612, 5.498882], [6.486353, 4.556271, 5.821599], [3.548924, 0.850925, 7.714719], [4.978134, 2.951042, 23.286835], [3.511033, 1.328315, 21.41563], [6.449766, 4.168955, 21.056769], [4.979865, 2.540593, 19.196311], [4.984297, 5.384661, 18.822067], [6.452995, 3.745705, 16.973401], [4.991191, 1.303896, 16.600544], [4.993685, 4.954891, 14.750502], [3.532158, 2.514145, 14.377403], [4.999833, 0.875392, 12.526359], [5.005892, 3.721524, 12.154506], [3.539266, 2.090823, 10.294827], [6.479507, 4.92922, 9.934334], [5.012626, 3.318548, 8.056846], [0.556205, 5.38462, 23.636617], [0.562209, 1.777293, 25.516606], [-0.929947, 4.206941, 25.844265], [6.424899, 2.932296, 27.965503], [0.5652, 5.767161, 27.951287], [-0.933803, 4.253265, 30.096961], [6.427873, 1.737738, 30.37484], [0.620917, 4.503502, 0.989415], [7.950349, 1.997208, 1.282608], [6.487897, 0.511825, 3.428188], [0.622526, 3.312515, 3.390232], [7.957375, 2.048825, 5.495447], [0.61501, 4.555573, 5.816883], [6.484896, 0.851571, 7.715061], [7.891848, 2.944534, 23.294305], [6.436693, 1.323518, 21.41374], [0.57725, 4.17549, 21.053121], [7.916752, 2.538515, 19.199819], [-0.886625, 5.381953, 18.825344], [0.584374, 3.746783, 16.973098], [7.928404, 1.306074, 16.600677], [-0.877301, 4.953872, 14.750777], [6.46643, 2.514157, 14.377024], [7.935112, 0.875889, 12.525716], [-0.864122, 3.721752, 12.154385], [6.474768, 2.091045, 10.295274], [0.609336, 4.929048, 9.935557], [-0.856198, 3.318517, 8.055824]]}}, {"cell": "(10-11) twin boundary with one Mg", "site": "in place of one Ti, 0.0 Å from site 8, with like sites only 2.88 Å apart, 12 neighbours at 2.87–2.98 Å and the next at 4.10", "energy_from_the_grain_eV": 0.029, "k_mesh": [4, 6, 1], "energy_eV": -209787.6418338537, "stress_GPa": [[1.6703, 0.0159, -0.102], [0.0159, -0.6484, 0.2483], [-0.102, 0.2483, -0.6697]], "total_site_moment_bohr_magnetons": 0.0, "start_made_by": "relaxation in the learned potential PET-MAD", "start_angstrom": {"symbols": ["Ti", "Ti", "Ti", "Ti", "Ti", "Ti", "Ti", "Ti", "Ti", "Ti", "Ti", "Ti", "Ti", "Ti", "Ti", "Ti", "Ti", "Ti", "Ti", "Ti", "Ti", "Ti", "Ti", "Ti", "Ti", "Ti", "Ti", "Ti", "Ti", "Ti", "Ti", "Ti", "Ti", "Ti", "Ti", "Ti", "Ti", "Ti", "Ti", "Ti", "Ti", "Ti", "Ti", "Ti", "Ti", "Ti", "Ti", "Ti", "Ti", "Ti", "Ti", "Ti", "Ti", "Ti", "Ti", "Ti", "Ti", "Ti", "Ti", "Ti", "Ti", "Ti", "Ti", "Ti", "Ti", "Ti", "Ti", "Ti", "Ti", "Ti", "Mg", "Ti", "Ti", "Ti", "Ti", "Ti", "Ti", "Ti", "Ti", "Ti", "Ti", "Ti", "Ti", "Ti"], "cell": [[8.8053, 0.0, 0.0], [-1.46755, 5.287906, 0.0], [-0.073378, 0.969449, 31.313173]], "positions": [[3.506693, 5.395732, 23.645634], [3.501517, 1.723978, 25.551486], [2.022306, 4.236361, 25.884297], [0.562957, 2.964722, 27.970026], [3.498529, 5.759404, 27.964908], [2.022922, 4.266617, 30.088813], [0.553009, 1.737982, 30.370234], [3.563331, 4.536846, 0.999239], [2.093405, 2.002992, 1.286116], [0.625923, 0.514612, 3.42168], [3.556994, 3.308261, 3.39193], [2.089727, 2.044819, 5.49711], [3.553654, 4.552715, 5.814689], [0.617783, 0.845392, 7.712156], [2.064064, 2.924667, 23.335444], [0.591663, 1.307825, 21.39878], [3.506819, 4.148604, 21.073895], [2.046856, 2.537193, 19.189923], [2.056602, 5.379396, 18.825637], [3.515024, 3.741237, 16.962028], [2.055113, 1.300317, 16.594245], [2.055523, 4.949149, 14.743259], [0.59755, 2.5079, 14.372869], [2.06514, 0.86894, 12.52058], [2.072093, 3.714725, 12.148716], [0.605543, 2.083739, 10.289752], [3.546117, 4.92218, 9.93058], [2.080816, 3.312574, 8.051559], [6.407013, 5.394546, 23.662515], [6.388472, 1.7233, 25.53952], [4.956194, 4.235751, 25.863302], [3.491671, 2.961148, 27.986167], [6.429435, 5.780427, 27.920479], [4.965626, 4.275575, 30.086181], [3.492762, 1.740153, 30.37603], [6.498514, 4.536815, 1.002637], [5.030041, 2.005375, 1.283466], [3.562118, 0.513349, 3.42057], [6.492128, 3.308521, 3.392651], [5.024626, 2.044776, 5.49814], [6.488654, 4.55261, 5.816118], [3.552606, 0.845169, 7.71225], [4.954777, 2.918725, 23.334328], [3.506033, 1.320974, 21.418767], [6.455824, 4.212093, 21.047999], [4.980452, 2.540449, 19.188877], [4.972912, 5.37943, 18.818777], [6.449186, 3.740782, 16.961812], [4.989724, 1.302256, 16.593065], [4.991306, 4.948471, 14.742245], [3.53101, 2.507905, 14.369962], [5.000019, 0.86878, 12.520071], [5.00683, 3.71486, 12.147185], [3.54045, 2.083712, 10.288777], [6.482105, 4.921874, 9.930945], [5.015517, 3.312157, 8.052231], [0.58652, 5.442178, 23.647205], [0.603882, 1.678012, 25.522235], [-0.901264, 4.234995, 25.909986], [6.414464, 2.974019, 27.973267], [0.558508, 5.757429, 27.956035], [-0.915644, 4.271754, 30.078898], [6.427762, 1.742982, 30.370981], [0.627224, 4.535169, 0.997642], [7.965506, 2.005221, 1.279315], [6.496609, 0.51469, 3.421211], [0.620169, 3.308835, 3.391041], [7.959928, 2.044656, 5.498361], [0.618046, 4.552944, 5.8143], [6.487204, 0.845389, 7.712844], [7.911701, 2.944295, 23.296296], [6.425925, 1.302123, 21.386299], [0.562344, 4.179397, 21.016], [7.907446, 2.519444, 19.187038], [-0.889886, 5.371279, 18.821502], [0.585067, 3.744049, 16.971563], [7.924713, 1.299937, 16.587216], [-0.877473, 4.947883, 14.746246], [6.465633, 2.507466, 14.368739], [7.935721, 0.868766, 12.521409], [-0.86271, 3.71455, 12.149444], [6.476682, 2.083498, 10.289784], [0.611345, 4.921634, 9.930793], [-0.854626, 3.312398, 8.051668]]}, "relaxed_by_dft_angstrom": {"symbols": ["Ti", "Ti", "Ti", "Ti", "Ti", "Ti", "Ti", "Ti", "Ti", "Ti", "Ti", "Ti", "Ti", "Ti", "Ti", "Ti", "Ti", "Ti", "Ti", "Ti", "Ti", "Ti", "Ti", "Ti", "Ti", "Ti", "Ti", "Ti", "Ti", "Ti", "Ti", "Ti", "Ti", "Ti", "Ti", "Ti", "Ti", "Ti", "Ti", "Ti", "Ti", "Ti", "Ti", "Ti", "Ti", "Ti", "Ti", "Ti", "Ti", "Ti", "Ti", "Ti", "Ti", "Ti", "Ti", "Ti", "Ti", "Ti", "Ti", "Ti", "Ti", "Ti", "Ti", "Ti", "Ti", "Ti", "Ti", "Ti", "Ti", "Ti", "Mg", "Ti", "Ti", "Ti", "Ti", "Ti", "Ti", "Ti", "Ti", "Ti", "Ti", "Ti", "Ti", "Ti"], "cell": [[8.8053, 0.0, 0.0], [-1.46755, 5.287906, 0.0], [-0.073378, 0.969449, 31.313173]], "positions": [[3.509462, 5.375803, 23.655829], [3.503346, 1.698238, 25.554965], [2.015006, 4.216625, 25.894614], [0.566186, 2.963227, 27.973915], [3.494065, 5.74737, 27.949323], [2.025026, 4.269536, 30.090208], [0.551685, 1.742481, 30.364198], [3.561262, 4.540133, 1.001708], [2.090624, 2.007068, 1.282865], [0.620245, 0.522527, 3.421262], [3.556853, 3.31412, 3.391104], [2.086648, 2.053549, 5.495069], [3.550781, 4.559977, 5.814937], [0.614284, 0.853106, 7.709799], [2.05821, 2.923123, 23.326427], [0.616606, 1.322325, 21.403672], [3.512553, 4.143883, 21.072073], [2.050876, 2.533198, 19.174204], [2.063262, 5.38711, 18.825667], [3.513958, 3.734877, 16.965193], [2.054075, 1.293641, 16.592411], [2.059335, 4.953321, 14.740018], [0.597517, 2.508779, 14.373455], [2.064543, 0.874182, 12.521126], [2.068889, 3.718562, 12.147998], [0.602691, 2.09048, 10.287992], [3.54345, 4.928959, 9.928972], [2.076394, 3.320462, 8.050791], [6.385078, 5.389283, 23.671256], [6.403087, 1.709416, 25.55461], [4.954638, 4.228619, 25.876349], [3.498844, 2.956015, 27.985692], [6.424752, 5.766921, 27.933523], [4.962777, 4.277698, 30.089685], [3.49498, 1.742884, 30.372871], [6.498569, 4.541816, 1.001657], [5.026626, 2.009871, 1.281684], [3.556254, 0.521347, 3.419919], [6.492456, 3.314958, 3.390558], [5.021742, 2.052398, 5.494909], [6.48455, 4.560067, 5.814644], [3.548381, 0.852893, 7.710056], [4.959225, 2.900914, 23.321715], [3.503866, 1.30286, 21.417099], [6.455932, 4.229792, 21.063427], [4.995705, 2.537499, 19.192664], [4.974938, 5.373017, 18.816704], [6.453342, 3.743556, 16.954785], [4.993889, 1.296412, 16.600073], [4.995145, 4.952693, 14.745737], [3.532481, 2.511737, 14.370417], [4.997988, 0.87398, 12.517538], [5.005079, 3.720596, 12.148913], [3.539194, 2.091044, 10.288352], [6.477979, 4.928418, 9.929661], [5.011963, 3.320258, 8.049975], [0.605538, 5.420066, 23.621486], [0.597431, 1.637711, 25.523215], [-0.892867, 4.203096, 25.928348], [6.415184, 2.969566, 27.985333], [0.560178, 5.75245, 27.965733], [-0.914843, 4.271285, 30.076919], [6.420463, 1.743752, 30.370762], [0.62616, 4.538943, 0.994769], [7.962485, 2.011964, 1.276306], [6.492142, 0.522429, 3.418504], [0.620567, 3.314976, 3.38849], [7.956407, 2.053411, 5.495892], [0.614811, 4.560206, 5.812874], [6.484499, 0.853386, 7.711006], [7.914535, 2.947056, 23.300029], [6.414308, 1.316624, 21.380506], [0.57381, 4.163622, 21.0232], [7.905305, 2.514289, 19.181332], [-0.882698, 5.371905, 18.81863], [0.593706, 3.739505, 16.968324], [7.929368, 1.303648, 16.592559], [-0.879372, 4.947653, 14.74337], [6.463347, 2.507742, 14.368206], [7.936448, 0.874607, 12.518177], [-0.864391, 3.71985, 12.147969], [6.473403, 2.090248, 10.290183], [0.608629, 4.929442, 9.930864], [-0.857368, 3.320799, 8.050709]]}}, {"cell": "clean Σ7(0001) twist boundary", "k_mesh": [5, 5, 1], "energy_eV": -210364.32520815844, "stress_GPa": [[0.4088, 0.0046, 0.0438], [0.0046, 0.4026, -0.0083], [0.0438, -0.0083, -0.0734]], "total_site_moment_bohr_magnetons": 0.0, "start_made_by": "relaxation in the learned potential PET-MAD", "start_angstrom": {"symbols": ["Ti", "Ti", "Ti", "Ti", "Ti", "Ti", "Ti", "Ti", "Ti", "Ti", "Ti", "Ti", "Ti", "Ti", "Ti", "Ti", "Ti", "Ti", "Ti", "Ti", "Ti", "Ti", "Ti", "Ti", "Ti", "Ti", "Ti", "Ti", "Ti", "Ti", "Ti", "Ti", "Ti", "Ti", "Ti", "Ti", "Ti", "Ti", "Ti", "Ti", "Ti", "Ti", "Ti", "Ti", "Ti", "Ti", "Ti", "Ti", "Ti", "Ti", "Ti", "Ti", "Ti", "Ti", "Ti", "Ti", "Ti", "Ti", "Ti", "Ti", "Ti", "Ti", "Ti", "Ti", "Ti", "Ti", "Ti", "Ti", "Ti", "Ti", "Ti", "Ti", "Ti", "Ti", "Ti", "Ti", "Ti", "Ti", "Ti", "Ti", "Ti", "Ti", "Ti", "Ti"], "cell": [[7.33775, 2.541871, 0.0], [1.46755, 7.625613, 0.0], [-0.807153, 4.109358, 27.962689]], "positions": [[0.026623, 4.550749, 22.176398], [5.825414, 6.242931, 24.492771], [1.443164, 7.153359, 22.154396], [-0.039264, 6.23098, 24.472934], [2.839313, 9.519885, 22.172895], [1.373653, 8.772107, 24.494245], [2.772875, 4.527202, 22.146873], [2.87773, 11.276286, 24.491378], [4.385766, 6.988224, 22.151148], [2.867953, 6.221687, 24.470263], [5.801226, 9.612466, 22.259482], [4.328165, 8.735731, 24.47146], [7.204472, 12.22364, 22.175711], [5.783534, 11.327519, 24.471704], [-0.05712, 4.52746, 26.816563], [8.087363, 9.731562, 1.180415], [1.414667, 7.071048, 26.822029], [0.752149, 2.10999, 1.174958], [2.874695, 9.606024, 26.821847], [2.220345, 4.650887, 1.187647], [4.339095, 12.153985, 26.8162], [3.68633, 7.198532, 1.180938], [4.343913, 7.060491, 26.81604], [3.691148, 2.105037, 1.180778], [5.809898, 9.608135, 26.809331], [5.155548, 4.652999, 1.175131], [7.278094, 12.149033, 26.82202], [6.615577, 7.187975, 1.174949], [2.20483, 8.016091, 3.504207], [8.003621, 9.708273, 5.82058], [2.246709, 2.931503, 3.525274], [0.825771, 2.035382, 5.821267], [3.702078, 5.523291, 3.525518], [2.229017, 4.646557, 5.737496], [5.16229, 8.037336, 3.526715], [3.644477, 7.270799, 5.84583], [5.152513, 2.982736, 3.5056], [5.257368, 9.73182, 5.850105], [6.65659, 5.486916, 3.502733], [5.19093, 4.739137, 5.824083], [8.069507, 8.028043, 3.524044], [6.587079, 7.105664, 5.842582], [1.187914, 5.883676, 19.805427], [6.852117, 8.249996, 17.506863], [4.00826, 4.930708, 19.802612], [2.271343, 4.645324, 17.484077], [0.864103, 8.848567, 19.831449], [6.462654, 11.196822, 17.506618], [3.422934, 7.851151, 19.801925], [1.804136, 7.528878, 17.486944], [6.150036, 6.64869, 19.827175], [4.536603, 6.490963, 17.485551], [3.073543, 10.793614, 19.823926], [-0.062819, 2.831692, 17.508059], [5.809677, 9.610839, 19.71884], [4.107738, 9.386911, 17.505388], [1.18703, 5.976793, 15.156475], [6.843214, 8.282229, 12.840503], [3.912207, 4.888755, 15.156302], [2.230226, 4.648986, 12.827987], [8.110665, 11.428146, 15.162122], [6.428339, 11.178031, 12.840684], [3.492051, 7.798444, 15.161759], [1.814521, 7.558761, 12.834696], [6.215722, 6.700261, 15.162282], [4.538192, 6.460579, 12.835219], [1.601905, 3.080992, 15.156294], [-0.080422, 2.830876, 12.834856], [5.800017, 9.610037, 15.168991], [4.118037, 9.370268, 12.840676], [1.178126, 6.009026, 10.490115], [6.842329, 8.375347, 8.191551], [3.922505, 4.872112, 10.49159], [2.220566, 4.648183, 8.278138], [8.093062, 11.42733, 10.488919], [4.9567, 3.465408, 8.173052], [3.493641, 7.768059, 10.511427], [1.880207, 7.610332, 8.169803], [6.226108, 6.730145, 10.510034], [4.607309, 6.407872, 8.195053], [1.567589, 3.0622, 10.49036], [7.16614, 5.410455, 8.165529], [5.7589, 9.613698, 10.512901], [4.021983, 9.328314, 8.194366]]}, "relaxed_by_dft_angstrom": {"symbols": ["Ti", "Ti", "Ti", "Ti", "Ti", "Ti", "Ti", "Ti", "Ti", "Ti", "Ti", "Ti", "Ti", "Ti", "Ti", "Ti", "Ti", "Ti", "Ti", "Ti", "Ti", "Ti", "Ti", "Ti", "Ti", "Ti", "Ti", "Ti", "Ti", "Ti", "Ti", "Ti", "Ti", "Ti", "Ti", "Ti", "Ti", "Ti", "Ti", "Ti", "Ti", "Ti", "Ti", "Ti", "Ti", "Ti", "Ti", "Ti", "Ti", "Ti", "Ti", "Ti", "Ti", "Ti", "Ti", "Ti", "Ti", "Ti", "Ti", "Ti", "Ti", "Ti", "Ti", "Ti", "Ti", "Ti", "Ti", "Ti", "Ti", "Ti", "Ti", "Ti", "Ti", "Ti", "Ti", "Ti", "Ti", "Ti", "Ti", "Ti", "Ti", "Ti", "Ti", "Ti"], "cell": [[7.33775, 2.541871, 0.0], [1.46755, 7.625613, 0.0], [-0.807153, 4.109358, 27.962689]], "positions": [[0.007538, 4.531087, 22.194856], [5.830472, 6.239214, 24.503041], [1.451933, 7.139139, 22.212168], [-0.025719, 6.205534, 24.46635], [2.840224, 9.545436, 22.193443], [1.378052, 8.770845, 24.504069], [2.784829, 4.533236, 22.210653], [2.882158, 11.272352, 24.502992], [4.376082, 6.989799, 22.211891], [2.869798, 6.218972, 24.490351], [5.806058, 9.609981, 22.290383], [4.308313, 8.737464, 24.465899], [7.233891, 12.211301, 22.194242], [5.804477, 11.345759, 24.466899], [-0.050602, 4.526741, 26.825124], [8.080845, 9.732282, 1.171854], [1.408092, 7.073894, 26.839852], [0.749481, 2.105907, 1.159146], [2.868053, 9.599207, 26.83786], [2.221505, 4.652288, 1.194995], [4.342495, 12.149384, 26.834923], [3.684075, 7.195319, 1.170644], [4.346168, 7.063703, 26.826334], [3.687748, 2.109639, 1.162055], [5.808738, 9.606734, 26.801983], [5.16219, 4.659815, 1.159118], [7.280762, 12.153115, 26.837832], [6.622151, 7.185128, 1.157126], [2.199771, 8.019809, 3.493937], [8.022705, 9.727936, 5.802122], [2.225766, 2.913264, 3.530079], [0.796352, 2.047722, 5.802736], [3.72193, 5.521559, 3.531079], [2.224185, 4.649041, 5.706595], [5.160445, 8.040051, 3.506627], [3.654161, 7.269223, 5.785087], [5.148085, 2.986671, 3.493986], [5.245414, 9.725786, 5.786325], [6.652191, 5.488178, 3.492909], [5.190019, 4.713587, 5.803535], [8.055962, 8.053489, 3.530628], [6.578311, 7.119883, 5.78481], [1.196551, 5.907739, 19.784879], [6.871194, 8.244237, 17.512423], [3.976363, 4.930169, 19.78408], [2.26679, 4.645786, 17.474254], [0.855242, 8.858607, 19.767669], [6.449977, 11.221532, 17.511423], [3.433357, 7.825809, 19.783466], [1.798564, 7.526868, 17.47533], [6.159613, 6.646559, 19.766432], [4.530526, 6.489388, 17.475281], [3.060123, 10.783664, 19.766154], [-0.06554, 2.829856, 17.487971], [5.804268, 9.610326, 19.68794], [4.085717, 9.368309, 17.511972], [1.190667, 5.967999, 15.140462], [6.839576, 8.291023, 12.856516], [3.911244, 4.893536, 15.140491], [2.229669, 4.650717, 12.820639], [8.1058, 11.425136, 15.143399], [6.421177, 11.177827, 12.858508], [3.485732, 7.800195, 15.153199], [1.815423, 7.554941, 12.844989], [6.21482, 6.704081, 15.151989], [4.544511, 6.458828, 12.843779], [1.609066, 3.081195, 15.13847], [-0.075557, 2.833887, 12.853579], [5.800575, 9.608305, 15.176339], [4.118999, 9.365486, 12.856487], [1.159049, 6.014785, 10.484555], [6.833692, 8.351283, 8.212099], [3.944527, 4.890713, 10.485006], [2.225975, 4.648697, 8.309038], [8.095783, 11.429166, 10.509007], [4.970121, 3.475358, 8.230824], [3.499718, 7.769634, 10.521697], [1.87063, 7.612464, 8.230546], [6.23168, 6.732154, 10.521648], [4.596886, 6.433213, 8.213512], [1.580266, 3.03749, 10.485555], [7.175001, 5.400415, 8.229309], [5.763454, 9.613237, 10.522724], [4.05388, 9.328853, 8.212898]]}}, {"cell": "Σ7(0001) twist boundary with one Mg", "site": "in place of one Ti, 0.1 Å from site 3, with like sites only 2.95 Å apart, 12 neighbours at 2.78–3.22 Å and the next at 3.86", "energy_from_the_grain_eV": -0.107, "k_mesh": [5, 5, 1], "energy_eV": -209785.95392913162, "stress_GPa": [[0.1742, -0.0, -0.0328], [-0.0, 0.2547, 0.0301], [-0.0328, 0.0301, -0.4811]], "total_site_moment_bohr_magnetons": 0.0, "start_made_by": "relaxation in the learned potential PET-MAD", "start_angstrom": {"symbols": ["Ti", "Ti", "Ti", "Ti", "Ti", "Ti", "Ti", "Ti", "Ti", "Ti", "Ti", "Ti", "Ti", "Ti", "Ti", "Ti", "Ti", "Ti", "Ti", "Ti", "Ti", "Ti", "Ti", "Ti", "Ti", "Ti", "Ti", "Ti", "Ti", "Ti", "Ti", "Ti", "Ti", "Ti", "Ti", "Ti", "Ti", "Ti", "Ti", "Ti", "Ti", "Ti", "Ti", "Ti", "Ti", "Ti", "Ti", "Ti", "Mg", "Ti", "Ti", "Ti", "Ti", "Ti", "Ti", "Ti", "Ti", "Ti", "Ti", "Ti", "Ti", "Ti", "Ti", "Ti", "Ti", "Ti", "Ti", "Ti", "Ti", "Ti", "Ti", "Ti", "Ti", "Ti", "Ti", "Ti", "Ti", "Ti", "Ti", "Ti", "Ti", "Ti", "Ti", "Ti"], "cell": [[7.33775, 2.541871, 0.0], [1.46755, 7.625613, 0.0], [-0.807153, 4.109358, 27.962689]], "positions": [[-0.022203, 4.575866, 22.191291], [5.834646, 6.229866, 24.52959], [1.409447, 7.139783, 22.244621], [-0.059361, 6.218513, 24.483091], [2.807381, 9.605251, 22.29429], [1.357073, 8.768904, 24.522492], [2.759324, 4.545569, 22.213853], [2.867842, 11.296998, 24.527364], [4.377222, 6.977396, 22.337099], [2.840831, 6.227321, 24.512204], [5.779302, 9.634588, 22.295991], [4.293109, 8.753071, 24.482276], [7.233415, 12.233508, 22.161872], [5.793312, 11.373133, 24.470392], [-0.061201, 4.538044, 26.846057], [8.072497, 9.736422, 1.187019], [1.396532, 7.075582, 26.862791], [0.737446, 2.112602, 1.175289], [2.849948, 9.60495, 26.862771], [2.213479, 4.657338, 1.212302], [4.33825, 12.153692, 26.853386], [3.67582, 7.2025, 1.186701], [4.335691, 7.071565, 26.853942], [3.679652, 2.115338, 1.178306], [5.793795, 9.619579, 26.816984], [5.15362, 4.665788, 1.172646], [7.268566, 12.152834, 26.852574], [6.613675, 7.190207, 1.173614], [2.194483, 8.020992, 3.503984], [8.023058, 9.727386, 5.809651], [2.220743, 2.911953, 3.542347], [0.794659, 2.045662, 5.811593], [3.716525, 5.522103, 3.541536], [2.220548, 4.64602, 5.713463], [5.156087, 8.040953, 3.518839], [3.652496, 7.264119, 5.79036], [5.14348, 2.988517, 3.506214], [5.244999, 9.724436, 5.793778], [6.647419, 5.490264, 3.505603], [5.187584, 4.712667, 5.808886], [8.049578, 8.054205, 3.54156], [6.573788, 7.118474, 5.797889], [1.216225, 5.861408, 19.789758], [6.899506, 8.23778, 17.505764], [3.952569, 4.864112, 19.777004], [2.273439, 4.629806, 17.465915], [0.782386, 8.882875, 19.715649], [6.464051, 11.211745, 17.505359], [3.478423, 7.812606, 19.82232], [1.806948, 7.528484, 17.436603], [6.218594, 6.616955, 19.74854], [4.552567, 6.462457, 17.460787], [3.058034, 10.778185, 19.773018], [-0.039639, 2.813372, 17.481798], [5.88875, 9.59139, 19.680266], [4.13063, 9.369511, 17.463869], [1.211237, 5.968261, 15.128033], [6.856523, 8.290504, 12.848944], [3.925076, 4.891361, 15.128875], [2.245318, 4.646371, 12.811929], [8.122482, 11.425032, 15.124778], [6.43547, 11.178288, 12.852644], [3.504106, 7.796452, 15.18561], [1.831899, 7.554201, 12.836925], [6.228538, 6.705855, 15.140343], [4.55731, 6.459149, 12.839053], [1.625289, 3.074722, 15.12387], [-0.063253, 2.835767, 12.845611], [5.822039, 9.607194, 15.160871], [4.131365, 9.360995, 12.846895], [1.173057, 6.014387, 10.483107], [6.847776, 8.350928, 8.216539], [3.96036, 4.893569, 10.481356], [2.241563, 4.64981, 8.308834], [8.109003, 11.427198, 10.506174], [4.984576, 3.471595, 8.230564], [3.512229, 7.770472, 10.523273], [1.881963, 7.61114, 8.233143], [6.242686, 6.73438, 10.520269], [4.610235, 6.436536, 8.210735], [1.593169, 3.038792, 10.482511], [7.187431, 5.402482, 8.236048], [5.774485, 9.615394, 10.519452], [4.06391, 9.329126, 8.215408]]}, "relaxed_by_dft_angstrom": {"symbols": ["Ti", "Ti", "Ti", "Ti", "Ti", "Ti", "Ti", "Ti", "Ti", "Ti", "Ti", "Ti", "Ti", "Ti", "Ti", "Ti", "Ti", "Ti", "Ti", "Ti", "Ti", "Ti", "Ti", "Ti", "Ti", "Ti", "Ti", "Ti", "Ti", "Ti", "Ti", "Ti", "Ti", "Ti", "Ti", "Ti", "Ti", "Ti", "Ti", "Ti", "Ti", "Ti", "Ti", "Ti", "Ti", "Ti", "Ti", "Ti", "Mg", "Ti", "Ti", "Ti", "Ti", "Ti", "Ti", "Ti", "Ti", "Ti", "Ti", "Ti", "Ti", "Ti", "Ti", "Ti", "Ti", "Ti", "Ti", "Ti", "Ti", "Ti", "Ti", "Ti", "Ti", "Ti", "Ti", "Ti", "Ti", "Ti", "Ti", "Ti", "Ti", "Ti", "Ti", "Ti"], "cell": [[7.33775, 2.541871, 0.0], [1.46755, 7.625613, 0.0], [-0.807153, 4.109358, 27.962689]], "positions": [[-0.001071, 4.550504, 22.182516], [5.851514, 6.215199, 24.525849], [1.431067, 7.115536, 22.247338], [-0.03378, 6.195613, 24.498461], [2.836482, 9.57662, 22.283734], [1.366717, 8.750926, 24.517121], [2.805082, 4.509104, 22.259931], [2.871124, 11.287319, 24.534605], [4.410168, 6.979094, 22.30273], [2.859922, 6.227695, 24.512056], [5.840639, 9.624534, 22.308042], [4.326933, 8.755982, 24.482085], [7.247273, 12.226156, 22.159884], [5.818624, 11.350248, 24.481956], [-0.053492, 4.527687, 26.847543], [8.075414, 9.733508, 1.18528], [1.405212, 7.070733, 26.865945], [0.743103, 2.106431, 1.179366], [2.861832, 9.59551, 26.863225], [2.215277, 4.65389, 1.211071], [4.345063, 12.149821, 26.855109], [3.681782, 7.196729, 1.18561], [4.348858, 7.065966, 26.848722], [3.684969, 2.111785, 1.17816], [5.806782, 9.611586, 26.827155], [5.156171, 4.660135, 1.174532], [7.282152, 12.148552, 26.851738], [6.617528, 7.18769, 1.174525], [2.193252, 8.022174, 3.505922], [8.018135, 9.733887, 5.814428], [2.219469, 2.916573, 3.54062], [0.790577, 2.052025, 5.812157], [3.71375, 5.525101, 3.539925], [2.215065, 4.65468, 5.714066], [5.154426, 8.042388, 3.521883], [3.649979, 7.273676, 5.793073], [5.142591, 2.990119, 3.504645], [5.240065, 9.730715, 5.789148], [6.647125, 5.492938, 3.506069], [5.179851, 4.720012, 5.808426], [8.047934, 8.057977, 3.539982], [6.568397, 7.123431, 5.795239], [1.170504, 5.865082, 19.771742], [6.866962, 8.268367, 17.464819], [3.947344, 4.877965, 19.800912], [2.253907, 4.635273, 17.447207], [0.766875, 8.911621, 19.733426], [6.444304, 11.222914, 17.466663], [3.444268, 7.854038, 19.850669], [1.774908, 7.54141, 17.441435], [6.182033, 6.662163, 19.758588], [4.523943, 6.454158, 17.482797], [3.021497, 10.794782, 19.798096], [-0.055842, 2.841787, 17.467112], [5.876515, 9.628607, 19.687545], [4.132846, 9.398603, 17.462801], [1.201287, 5.964197, 15.125977], [6.853581, 8.287753, 12.841715], [3.915859, 4.890947, 15.124748], [2.241791, 4.640898, 12.807885], [8.116463, 11.421163, 15.116626], [6.433641, 11.179806, 12.832723], [3.500983, 7.793421, 15.212289], [1.83482, 7.551712, 12.843196], [6.210839, 6.700522, 15.143754], [4.548853, 6.464964, 12.847711], [1.616373, 3.074536, 15.126926], [-0.07017, 2.837898, 12.840604], [5.813315, 9.615901, 15.139079], [4.122053, 9.35378, 12.850091], [1.174554, 6.01005, 10.485866], [6.852196, 8.348078, 8.214434], [3.960265, 4.889122, 10.479237], [2.241822, 4.64341, 8.307438], [8.111594, 11.422473, 10.498131], [4.988379, 3.469758, 8.221075], [3.511712, 7.765139, 10.521906], [1.881691, 7.60676, 8.233253], [6.240608, 6.729624, 10.519158], [4.608274, 6.432802, 8.211286], [1.593438, 3.036521, 10.48346], [7.186424, 5.397358, 8.234485], [5.774695, 9.612434, 10.513267], [4.065518, 9.326563, 8.214955]]}}, {"cell": "Σ7(0001) twist boundary with one Mg", "site": "in place of one Ti, 0.0 Å from site 7, with like sites only 2.86 Å apart, 12 neighbours at 2.92–2.97 Å and the next at 4.08", "energy_from_the_grain_eV": -0.048, "k_mesh": [5, 5, 1], "energy_eV": -209785.8965662688, "stress_GPa": [[0.2168, -0.0041, 0.0637], [-0.0041, 0.2175, 0.0127], [0.0637, 0.0127, -0.3855]], "total_site_moment_bohr_magnetons": 0.0, "start_made_by": "relaxation in the learned potential PET-MAD", "start_angstrom": {"symbols": ["Ti", "Ti", "Ti", "Ti", "Ti", "Ti", "Ti", "Ti", "Ti", "Ti", "Ti", "Ti", "Ti", "Ti", "Ti", "Ti", "Ti", "Ti", "Ti", "Mg", "Ti", "Ti", "Ti", "Ti", "Ti", "Ti", "Ti", "Ti", "Ti", "Ti", "Ti", "Ti", "Ti", "Ti", "Ti", "Ti", "Ti", "Ti", "Ti", "Ti", "Ti", "Ti", "Ti", "Ti", "Ti", "Ti", "Ti", "Ti", "Ti", "Ti", "Ti", "Ti", "Ti", "Ti", "Ti", "Ti", "Ti", "Ti", "Ti", "Ti", "Ti", "Ti", "Ti", "Ti", "Ti", "Ti", "Ti", "Ti", "Ti", "Ti", "Ti", "Ti", "Ti", "Ti", "Ti", "Ti", "Ti", "Ti", "Ti", "Ti", "Ti", "Ti", "Ti", "Ti"], "cell": [[7.33775, 2.541871, 0.0], [1.46755, 7.625613, 0.0], [-0.807153, 4.109358, 27.962689]], "positions": [[0.005332, 4.536568, 22.189127], [5.829591, 6.23925, 24.490505], [1.449093, 7.141541, 22.214064], [-0.032242, 6.213664, 24.454769], [2.83061, 9.544435, 22.183208], [1.378215, 8.775087, 24.543579], [2.784069, 4.533264, 22.206338], [2.88038, 11.277961, 24.495263], [4.3775, 6.98169, 22.200286], [2.866725, 6.217029, 24.486525], [5.797436, 9.610126, 22.281011], [4.297219, 8.737227, 24.453217], [7.232855, 12.20786, 22.189685], [5.797447, 11.347477, 24.46273], [-0.05628, 4.530557, 26.813927], [8.088412, 9.77319, 1.173609], [1.413436, 7.056747, 26.811583], [0.70708, 2.099965, 1.160467], [2.875365, 9.620256, 26.80818], [2.214818, 4.655225, 1.2181], [4.338599, 12.150337, 26.841829], [3.656714, 7.263544, 1.173154], [4.345037, 7.06694, 26.815542], [3.748621, 2.10085, 1.166143], [5.80563, 9.606663, 26.793624], [5.183102, 4.635627, 1.160885], [7.25287, 12.157928, 26.811163], [6.573457, 7.138139, 1.161733], [2.191318, 8.023528, 3.512323], [8.021149, 9.735845, 5.829501], [2.226251, 2.888858, 3.566594], [0.795955, 2.054893, 5.823837], [3.738688, 5.545273, 3.567861], [2.217855, 4.655018, 5.686363], [5.153218, 8.043444, 3.514618], [3.654175, 7.273453, 5.802523], [5.145596, 2.994785, 3.512015], [5.241852, 9.728816, 5.797597], [6.649945, 5.490802, 3.512273], [5.184098, 4.718005, 5.825841], [8.01797, 8.072515, 3.57151], [6.568128, 7.124934, 5.805364], [1.211576, 5.908616, 19.787162], [6.880791, 8.241761, 17.51582], [3.98899, 4.928762, 19.786391], [2.275564, 4.645249, 17.477378], [0.870182, 8.859192, 19.777326], [6.458226, 11.22086, 17.513991], [3.44346, 7.828514, 19.779175], [1.806335, 7.526759, 17.479075], [6.173307, 6.642401, 19.764725], [4.538325, 6.489136, 17.47859], [3.077936, 10.779192, 19.761867], [-0.057699, 2.827298, 17.491248], [5.819223, 9.606261, 19.685595], [4.095512, 9.367221, 17.512973], [1.199582, 5.967891, 15.146447], [6.846852, 8.289642, 12.867186], [3.919856, 4.894116, 15.146711], [2.237423, 4.648386, 12.82961], [8.11532, 11.42584, 15.150145], [6.428641, 11.177499, 12.867702], [3.494619, 7.800442, 15.158129], [1.821606, 7.552813, 12.856072], [6.22325, 6.704077, 15.157614], [4.550997, 6.456881, 12.853544], [1.618107, 3.082112, 15.143729], [-0.066646, 2.831493, 12.863116], [5.810454, 9.608904, 15.181356], [4.1262, 9.364881, 12.866171], [1.169904, 6.009891, 10.496721], [6.842965, 8.34662, 8.236971], [3.94913, 4.888697, 10.493668], [2.234257, 4.645134, 8.310103], [8.102265, 11.426861, 10.522363], [4.979809, 3.467988, 8.24349], [3.507602, 7.77059, 10.536612], [1.878804, 7.606235, 8.254456], [6.238584, 6.730081, 10.536336], [4.603564, 6.433535, 8.229824], [1.587944, 3.038956, 10.49411], [7.178762, 5.39768, 8.247392], [5.771192, 9.612037, 10.535522], [4.062819, 9.324779, 8.23007]]}, "relaxed_by_dft_angstrom": {"symbols": ["Ti", "Ti", "Ti", "Ti", "Ti", "Ti", "Ti", "Ti", "Ti", "Ti", "Ti", "Ti", "Ti", "Ti", "Ti", "Ti", "Ti", "Ti", "Ti", "Mg", "Ti", "Ti", "Ti", "Ti", "Ti", "Ti", "Ti", "Ti", "Ti", "Ti", "Ti", "Ti", "Ti", "Ti", "Ti", "Ti", "Ti", "Ti", "Ti", "Ti", "Ti", "Ti", "Ti", "Ti", "Ti", "Ti", "Ti", "Ti", "Ti", "Ti", "Ti", "Ti", "Ti", "Ti", "Ti", "Ti", "Ti", "Ti", "Ti", "Ti", "Ti", "Ti", "Ti", "Ti", "Ti", "Ti", "Ti", "Ti", "Ti", "Ti", "Ti", "Ti", "Ti", "Ti", "Ti", "Ti", "Ti", "Ti", "Ti", "Ti", "Ti", "Ti", "Ti", "Ti"], "cell": [[7.33775, 2.541871, 0.0], [1.46755, 7.625613, 0.0], [-0.807153, 4.109358, 27.962689]], "positions": [[0.005198, 4.535681, 22.179521], [5.830957, 6.235858, 24.484273], [1.444514, 7.142802, 22.221422], [-0.028503, 6.209817, 24.452184], [2.828255, 9.543696, 22.193647], [1.375911, 8.768804, 24.565379], [2.779364, 4.532708, 22.192155], [2.884898, 11.270078, 24.486739], [4.369932, 6.979777, 22.200336], [2.862943, 6.216115, 24.473208], [5.794123, 9.604511, 22.277132], [4.302492, 8.736528, 24.451279], [7.236369, 12.19986, 22.198099], [5.802754, 11.351143, 24.452995], [-0.053123, 4.529955, 26.792244], [8.089073, 9.761107, 1.171412], [1.412712, 7.048053, 26.8289], [0.720323, 2.10336, 1.157512], [2.887006, 9.619257, 26.824737], [2.214682, 4.653364, 1.229631], [4.337765, 12.147879, 26.815418], [3.662927, 7.242462, 1.168903], [4.348947, 7.0642, 26.793376], [3.732712, 2.103383, 1.158301], [5.80461, 9.605153, 26.770253], [5.17213, 4.63738, 1.156758], [7.251003, 12.163387, 26.825967], [6.585158, 7.151619, 1.1541], [2.191302, 8.028877, 3.529817], [8.01968, 9.739179, 5.836502], [2.22202, 2.879021, 3.564959], [0.789583, 2.052593, 5.832436], [3.750593, 5.547118, 3.562657], [2.219516, 4.656192, 5.687879], [5.154943, 8.044139, 3.525462], [3.657847, 7.284377, 5.807648], [5.151481, 2.991831, 3.527493], [5.245441, 9.722238, 5.803383], [6.646037, 5.486817, 3.524397], [5.188544, 4.717848, 5.831422], [8.017144, 8.080216, 3.564227], [6.561661, 7.126252, 5.804676], [1.209115, 5.912118, 19.790935], [6.882499, 8.243613, 17.512173], [3.985217, 4.930217, 19.780215], [2.27605, 4.646406, 17.476758], [0.865504, 8.864105, 19.778367], [6.461839, 11.222625, 17.512804], [3.444707, 7.832388, 19.78159], [1.805834, 7.528591, 17.483949], [6.169647, 6.647778, 19.759069], [4.538399, 6.492258, 17.476781], [3.069643, 10.784708, 19.766225], [-0.057249, 2.82703, 17.495228], [5.816537, 9.611767, 19.684641], [4.096678, 9.370127, 17.512466], [1.200255, 5.968653, 15.148739], [6.848073, 8.289751, 12.86569], [3.920062, 4.892402, 15.146473], [2.237382, 4.64949, 12.831566], [8.114579, 11.42367, 15.151648], [6.428344, 11.178252, 12.867875], [3.492641, 7.800025, 15.159433], [1.823291, 7.552815, 12.855702], [6.222581, 6.703276, 15.157477], [4.551564, 6.457823, 12.852663], [1.617216, 3.081926, 15.145598], [-0.066417, 2.833284, 12.864006], [5.809986, 9.608054, 15.182218], [4.126968, 9.365957, 12.865461], [1.170653, 6.007194, 10.496555], [6.842513, 8.346445, 8.23245], [3.945778, 4.88864, 10.495508], [2.233446, 4.646236, 8.308056], [8.101751, 11.427613, 10.521767], [4.981258, 3.472419, 8.247484], [3.507258, 7.771018, 10.536121], [1.874871, 7.612209, 8.25361], [6.237577, 6.729494, 10.535063], [4.600181, 6.433257, 8.231261], [1.590672, 3.041001, 10.495833], [7.17882, 5.395189, 8.251385], [5.773176, 9.61169, 10.535449], [4.063053, 9.328449, 8.229822]]}}, {"cell": "Σ7(0001) twist boundary with one Mg", "site": "in place of one Ti, 0.0 Å from site 6, with like sites only 2.92 Å apart, 12 neighbours at 2.86–3.00 Å and the next at 4.09", "energy_from_the_grain_eV": 0.053, "k_mesh": [5, 5, 1], "energy_eV": -209785.79555584342, "stress_GPa": [[0.2134, 0.0069, -0.0307], [0.0069, 0.2683, 0.1047], [-0.0307, 0.1047, -0.3837]], "total_site_moment_bohr_magnetons": 0.0, "start_made_by": "relaxation in the learned potential PET-MAD", "start_angstrom": {"symbols": ["Ti", "Ti", "Ti", "Ti", "Ti", "Ti", "Ti", "Mg", "Ti", "Ti", "Ti", "Ti", "Ti", "Ti", "Ti", "Ti", "Ti", "Ti", "Ti", "Ti", "Ti", "Ti", "Ti", "Ti", "Ti", "Ti", "Ti", "Ti", "Ti", "Ti", "Ti", "Ti", "Ti", "Ti", "Ti", "Ti", "Ti", "Ti", "Ti", "Ti", "Ti", "Ti", "Ti", "Ti", "Ti", "Ti", "Ti", "Ti", "Ti", "Ti", "Ti", "Ti", "Ti", "Ti", "Ti", "Ti", "Ti", "Ti", "Ti", "Ti", "Ti", "Ti", "Ti", "Ti", "Ti", "Ti", "Ti", "Ti", "Ti", "Ti", "Ti", "Ti", "Ti", "Ti", "Ti", "Ti", "Ti", "Ti", "Ti", "Ti", "Ti", "Ti", "Ti", "Ti"], "cell": [[7.33775, 2.541871, 0.0], [1.46755, 7.625613, 0.0], [-0.807153, 4.109358, 27.962689]], "positions": [[0.003299, 4.501093, 22.13435], [5.800669, 6.17382, 24.507567], [1.477726, 7.127004, 22.198013], [-0.006917, 6.224305, 24.467098], [2.879716, 9.499539, 22.187473], [1.348362, 8.750442, 24.507408], [2.812877, 4.54278, 22.187567], [2.889454, 11.271762, 24.517125], [4.405403, 6.983957, 22.216404], [2.861113, 6.281623, 24.49602], [5.832956, 9.597876, 22.270475], [4.392839, 8.721187, 24.474016], [7.25141, 12.193618, 22.191246], [5.839528, 11.307474, 24.473184], [-0.069713, 4.526562, 26.866979], [8.079098, 9.727882, 1.191239], [1.41189, 7.067337, 26.854815], [0.757129, 2.103147, 1.18476], [2.883153, 9.574432, 26.880255], [2.225078, 4.653512, 1.218152], [4.362655, 12.162001, 26.878219], [3.687028, 7.193735, 1.148013], [4.352409, 7.058714, 26.82805], [3.693667, 2.112645, 1.181824], [5.822993, 9.602644, 26.816371], [5.17142, 4.653377, 1.177601], [7.287577, 12.144539, 26.854878], [6.621922, 7.178882, 1.181772], [2.202263, 8.01264, 3.510186], [8.02594, 9.722029, 5.813865], [2.228721, 2.907968, 3.549247], [0.796459, 2.041476, 5.819755], [3.724931, 5.518329, 3.546538], [2.225483, 4.64084, 5.720039], [5.159497, 8.035408, 3.524447], [3.654768, 7.258499, 5.787858], [5.149864, 2.981917, 3.510396], [5.248477, 9.716853, 5.803065], [6.655906, 5.482219, 3.512713], [5.190411, 4.708172, 5.815419], [8.055001, 8.046561, 3.548107], [6.57681, 7.115114, 5.803484], [1.175982, 5.903847, 19.76993], [6.856323, 8.263483, 17.496529], [3.965852, 4.93793, 19.770521], [2.25612, 4.645639, 17.472041], [0.856675, 8.874238, 19.75183], [6.44491, 11.236621, 17.504213], [3.414956, 7.828529, 19.795314], [1.791099, 7.532113, 17.471283], [6.154241, 6.67667, 19.72955], [4.516239, 6.499079, 17.466018], [3.041202, 10.803574, 19.831303], [-0.068656, 2.838497, 17.484419], [5.794623, 9.625367, 19.675079], [4.071003, 9.377525, 17.514116], [1.187866, 5.976727, 15.137866], [6.837613, 8.300218, 12.859511], [3.90426, 4.906507, 15.13786], [2.226965, 4.657109, 12.822787], [8.101515, 11.433719, 15.1415], [6.419864, 11.187409, 12.860942], [3.483511, 7.814341, 15.155079], [1.814091, 7.561811, 12.848618], [6.209408, 6.711735, 15.146979], [4.541462, 6.467735, 12.845113], [1.605235, 3.090452, 15.144704], [-0.077327, 2.840966, 12.85706], [5.791969, 9.622159, 15.173745], [4.115862, 9.373527, 12.858954], [1.161334, 6.022393, 10.491158], [6.839959, 8.355014, 8.222695], [3.947857, 4.899552, 10.489236], [2.233281, 4.65693, 8.316811], [8.098017, 11.434832, 10.514995], [4.977452, 3.476044, 8.240133], [3.500979, 7.777206, 10.525837], [1.876441, 7.618361, 8.237956], [6.232649, 6.740054, 10.52911], [4.604977, 6.440847, 8.217347], [1.582054, 3.047469, 10.492516], [7.182822, 5.406207, 8.243611], [5.764727, 9.621383, 10.529007], [4.058196, 9.336863, 8.225687]]}, "relaxed_by_dft_angstrom": {"symbols": ["Ti", "Ti", "Ti", "Ti", "Ti", "Ti", "Ti", "Mg", "Ti", "Ti", "Ti", "Ti", "Ti", "Ti", "Ti", "Ti", "Ti", "Ti", "Ti", "Ti", "Ti", "Ti", "Ti", "Ti", "Ti", "Ti", "Ti", "Ti", "Ti", "Ti", "Ti", "Ti", "Ti", "Ti", "Ti", "Ti", "Ti", "Ti", "Ti", "Ti", "Ti", "Ti", "Ti", "Ti", "Ti", "Ti", "Ti", "Ti", "Ti", "Ti", "Ti", "Ti", "Ti", "Ti", "Ti", "Ti", "Ti", "Ti", "Ti", "Ti", "Ti", "Ti", "Ti", "Ti", "Ti", "Ti", "Ti", "Ti", "Ti", "Ti", "Ti", "Ti", "Ti", "Ti", "Ti", "Ti", "Ti", "Ti", "Ti", "Ti", "Ti", "Ti", "Ti", "Ti"], "cell": [[7.33775, 2.541871, 0.0], [1.46755, 7.625613, 0.0], [-0.807153, 4.109358, 27.962689]], "positions": [[-0.007628, 4.485461, 22.142918], [5.819416, 6.179719, 24.494734], [1.487619, 7.118772, 22.178181], [0.003914, 6.212076, 24.458716], [2.896313, 9.487575, 22.216329], [1.367916, 8.740295, 24.504334], [2.834139, 4.518297, 22.20784], [2.896187, 11.266088, 24.537673], [4.409796, 6.972595, 22.174301], [2.884898, 6.264318, 24.475971], [5.850403, 9.578709, 22.245009], [4.407618, 8.716335, 24.46395], [7.237272, 12.18291, 22.1636], [5.840156, 11.282467, 24.463276], [-0.078414, 4.520411, 26.863121], [8.079396, 9.721878, 1.190264], [1.411433, 7.057302, 26.878442], [0.760235, 2.091674, 1.188994], [2.877031, 9.553616, 26.887255], [2.219991, 4.642695, 1.219635], [4.377234, 12.15635, 26.882084], [3.688334, 7.185517, 1.134552], [4.356534, 7.055074, 26.841916], [3.698641, 2.110371, 1.183205], [5.82923, 9.591438, 26.84395], [5.171694, 4.641843, 1.17861], [7.282574, 12.131367, 26.871197], [6.627471, 7.174158, 1.184828], [2.203854, 8.007862, 3.510309], [8.025886, 9.721995, 5.820229], [2.227648, 2.909548, 3.552765], [0.796816, 2.04232, 5.821518], [3.725175, 5.518593, 3.545327], [2.225839, 4.643668, 5.722599], [5.156012, 8.034763, 3.528157], [3.655291, 7.265138, 5.792517], [5.150891, 2.981362, 3.52021], [5.248931, 9.71921, 5.802618], [6.65692, 5.48015, 3.515999], [5.189288, 4.711864, 5.819979], [8.054842, 8.047419, 3.552128], [6.577694, 7.115982, 5.800566], [1.156817, 5.918853, 19.760063], [6.849561, 8.279956, 17.479141], [3.951176, 4.97134, 19.793995], [2.249164, 4.644893, 17.487626], [0.844132, 8.89242, 19.741336], [6.442662, 11.261651, 17.497388], [3.413812, 7.852216, 19.784385], [1.784792, 7.538869, 17.4713], [6.151622, 6.699625, 19.712284], [4.506086, 6.509229, 17.463795], [3.040826, 10.81241, 19.854267], [-0.051638, 2.850067, 17.49113], [5.789582, 9.653564, 19.660966], [4.06224, 9.394465, 17.513783], [1.188269, 5.977788, 15.137983], [6.83474, 8.299945, 12.858769], [3.896221, 4.910243, 15.140265], [2.225313, 4.659139, 12.825377], [8.100906, 11.435869, 15.143209], [6.419258, 11.190006, 12.860536], [3.48203, 7.819746, 15.153731], [1.812808, 7.56322, 12.847617], [6.202594, 6.708929, 15.148463], [4.539959, 6.471394, 12.843961], [1.601523, 3.094596, 15.147763], [-0.079593, 2.843989, 12.857192], [5.7868, 9.629467, 15.170192], [4.113854, 9.376498, 12.858648], [1.159364, 6.022797, 10.493051], [6.837164, 8.35717, 8.218971], [3.94471, 4.898427, 10.492304], [2.228918, 4.657199, 8.317956], [8.098095, 11.435523, 10.512366], [4.975316, 3.480745, 8.24212], [3.498307, 7.776726, 10.524789], [1.872, 7.622504, 8.236496], [6.231282, 6.740101, 10.526227], [4.599855, 6.4404, 8.217869], [1.58036, 3.04762, 10.494618], [7.178502, 5.406115, 8.240913], [5.763616, 9.620781, 10.528473], [4.055384, 9.338916, 8.22383]]}}], "run_times": ["r²SCAN lattice constants in the DFT code (2 atoms): 86 s on 16 vCPUs (Intel Xeon).", "r²SCAN equation of state in the DFT code (2 atoms): 23 s on 16 vCPUs (Intel Xeon).", "vibrations with the learned potential PET-MAD (96 atoms): 45 s on 16 vCPUs (AMD EPYC).", "search for sites, and vibrations, with the learned potential PET-MAD, 4 runs (84 to 112 atoms): 60 to 388 s each on 16 vCPUs (Intel Xeon).", "r²SCAN relaxation, 14 runs (84 to 112 atoms): 31 to 1,047 s each on 16 vCPUs (AMD EPYC, Intel Xeon).", "search for the boundary's structure with the learned potential PET-MAD, 3 runs (84 to 112 atoms): 113 to 236 s each on 16 vCPUs (AMD EPYC, Intel Xeon)."]}